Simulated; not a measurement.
{"material": "TiH₂ on Ge(001)", "family": "metallic compounds on silicon and germanium", "design": {"semiconductor": "Ge", "face": "(001)", "contact": "TiH2"}, "name": "TiH₂ on Ge(001)", "semiconductor": "Ge", "semiconductor_face": "(001)", "contact": "TiH2", "contact_structure": "relaxed from COD 2310984", "contact_space_group": "I4/mmm", "spin": "none, so any magnetic order is left out", "terminating_element": null, "segregated_element": null, "method": "Periodic cells of alternating semiconductor and contact, each with two interfaces and its own orientation of the contact, which takes the strain. The learned potential PET-MAD chose each cell's endings and arrangement. Our DFT code then relaxed all but the semiconductor's middle in r²SCAN (PAW, 480 eV). A barrier joins r²SCAN's Fermi level to the bulk's HSE06 band edges through the electrostatic potential in that middle, with spin–orbit coupling in the valence edge. It and the interface energy are means of the cell's two interfaces. The interface energy is against the bulk semiconductor and the strained contact, whose strain energy is the learned potential's, at the chemical potentials given, which are in the middle of any range that is left free, and against the pure element for any added atoms. That with no reservoir has each cell at the potentials that favour it least, of those that the two crystals allow. A relaxation has settled once its forces are under 0.12 eV/Å and the next step promises under 0.03 eV, or once they are under 0.35 eV/Å and two steps have gained under 0.03 eV.", "check_against_measurements": {"summary": "This method failed its comparison with measurements on such contacts. Against published barriers of 12 compound contacts on Si and Ge, half of them sputtered nitrides and most with one reading, it was 0.30 eV off (root mean square). The difference between two contacts was 0.36 eV off, which is worse than the 0.26 eV of predicting none, and had the right sign in only 7 of 18 pairs that differ by 0.2 eV or more. Three of the nitrides, including the worst miss, had an amorphous layer at the interface, which the calculation lacks, but it fails without them too. SiGe and interface energies are unchecked. So these values are this method's, and aren't known to be a real contact's.", "properties": {}}, "known_limit": "In the comparison with measurements, six of the seven contacts on Ge whose electron barriers were calculated under 0.35 eV measure 0.49 to 0.60 eV. So a low calculated electron barrier on Ge, or a high one for holes, is probably not a real contact's.", "notes": ["every interface is clean and at 0 K; the search lets the outer 3 to 4 Å of each crystal mix, which for a reactive metal can take up most or all of the contact, as that may be only 11 Å thick", "the search is short and can miss the lowest arrangement, and the barriers have no image lowering or band bending", "the k-mesh is shifted to leave out the zone's centre, so states at a band's very edge aren't sampled; a negative barrier means that the Fermi level lies in the band, and its size is rough", "VASP supplied the band edges' small steps from the k-mesh to the true extrema, and the spin–orbit shift"], "caution": "Some of these results are doubtful; see the notes after them.", "electron_barrier_eV": 0.56, "hole_barrier_eV": 0.09, "hse06_band_gap_eV": 0.65, "interface_energy_J_per_m2": 1.09, "interface_energy_with_no_reservoir_J_per_m2": 1.77, "values_are": "means over the cells", "cells_without_a_result": 0, "barrier_standard_error_eV": 0.07, "barrier_standard_error_is": "from the difference between a cell's two interfaces", "chemical_potentials_against_the_elements_eV": {"Ge": 0.0, "Ti": -0.82, "H": -0.41}, "cells": [{"contact_face": "(110)", "contact_strains_percent": [1.4, -6.4], "area_angstrom2": 80.5, "formula": "H91Ge75Ti56", "electron_barrier_eV": 0.55, "hole_barrier_eV": 0.1, "interface_energy_J_per_m2": 1.06, "rough_electron_barriers_at_the_semiconductors_upper_and_lower_faces_from_the_field_in_its_middle_eV": [0.4, 0.7], "depth_of_the_deepest_atom_whose_bonding_differs_from_the_bulks_angstrom": 4.3, "k_mesh": [4, 4, 1], "largest_force_eV_per_angstrom": 0.107, "relaxation_settled": true, "thickest_mixed_layer_angstrom": 1.8, "contact_atoms": 147, "contact_atoms_over_3.6_angstrom_from_the_semiconductors": 90, "structure_from_the_learned_potential": {"lattice_angstrom": [[4.013, 8.027, 0.0], [-8.027, 4.013, 0.0], [-3.657, -2.64, 34.51]], "species": ["Ti", "Ti", "Ti", "Ti", "Ti", "Ti", "Ti", "Ti", "Ti", "H", "H", "H", "H", "H", "H", "H", "H", "H", "H", "H", "H", "H", "H", "H", "H", "H", "H", "Ti", "Ti", "Ti", "Ti", "Ti", "Ti", "Ti", "Ti", "Ti", "Ge", "Ge", "Ge", "Ge", "Ge", "Ge", "Ge", "Ge", "Ge", "Ge", "Ti", "Ge", "Ge", "Ge", "Ge", "Ge", "Ge", "Ge", "Ge", "Ge", "Ge", "Ge", "Ge", "Ge", "Ge", "Ge", "Ge", "Ge", "Ge", "Ge", "Ge", "Ge", "Ge", "Ge", "Ge", "Ge", "Ge", "Ge", "Ge", "Ge", "Ge", "Ge", "Ge", "Ge", "Ge", "Ge", "Ge", "Ge", "Ge", "Ge", "Ge", "Ge", "Ge", "Ge", "Ge", "Ge", "Ge", "Ge", "Ge", "Ge", "Ge", "Ge", "Ge", "Ge", "Ge", "Ge", "Ge", "Ge", "Ti", "Ge", "Ge", "Ge", "Ge", "Ge", "Ge", "Ge", "Ge", "H", "Ti", "Ti", "Ti", "Ti", "Ti", "Ti", "Ti", "Ti", "Ti", "H", "H", "H", "H", "H", "H", "H", "H", "H", "H", "H", "H", "H", "H", "H", "H", "H", "H", "Ti", "Ti", "Ti", "Ti", "Ti", "Ti", "Ti", "Ti", "Ti", "H", "H", "H", "H", "H", "H", "H", "H", "H", "H", "H", "H", "H", "H", "H", "H", "H", "H", "Ti", "Ti", "Ti", "Ti", "Ti", "Ti", "Ti", "Ti", "Ti", "H", "H", "H", "H", "H", "H", "H", "H", "H", "H", "H", "H", "H", "H", "H", "H", "H", "H", "Ti", "Ti", "Ti", "Ti", "Ti", "Ti", "Ti", "Ti", "Ti", "H", "H", "H", "H", "H", "H", "H", "H", "H", "H", "H", "H", "H", "H", "H", "H", "H", "H"], "cartesian_positions_angstrom": [[-2.133, 8.041, -13.967], [-4.804, 9.397, -13.983], [-0.798, 10.728, -13.86], [0.537, 6.695, -13.976], [-6.173, 6.617, -13.922], [1.888, 9.396, -13.86], [-3.468, 5.313, -13.884], [-0.815, 3.979, -13.855], [-3.486, 12.042, -13.858], [-1.512, 9.38, -12.735], [-5.478, 8.02, -12.885], [-0.797, 7.353, -12.803], [-3.456, 8.771, -12.816], [0.573, 10.112, -12.657], [-2.763, 6.687, -12.777], [1.221, 8.011, -12.77], [-4.846, 5.946, -12.706], [1.894, 6.062, -12.813], [-0.116, 5.362, -12.776], [0.52, 3.244, -12.691], [-2.155, 11.353, -12.666], [-4.168, 10.699, -12.716], [-4.12, 3.992, -12.6], [-2.147, 4.642, -12.638], [-1.481, 2.671, -12.573], [-6.833, 5.319, -12.621], [3.217, 8.724, -12.653], [-0.125, 8.693, -11.654], [-4.154, 7.428, -11.729], [1.278, 4.672, -11.711], [-2.859, 10.024, -11.488], [-1.412, 6.044, -11.569], [-2.791, 3.364, -11.267], [-0.154, 1.962, -11.346], [-5.509, 4.589, -11.411], [2.511, 7.358, -11.541], [-2.188, 8.086, -9.929], [-0.536, 4.12, -9.87], [-6.012, 6.686, -9.872], [-0.847, 10.476, -9.692], [-4.928, 9.427, -9.848], [0.618, 6.695, -9.868], [1.73, 9.191, -9.631], [-3.501, 5.695, -9.953], [-3.589, 11.936, -9.634], [-0.075, 8.744, -7.78], [-1.307, 6.421, -8.19], [-5.563, 8.077, -7.914], [0.096, 4.148, -7.19], [-7.282, 4.004, -7.128], [-2.839, 3.997, -8.4], [-3.349, 7.891, -6.985], [-4.729, 4.088, -6.816], [-0.024, 10.074, -5.666], [-4.021, 6.046, -5.563], [-3.92, 10.015, -5.747], [0.01, 2.028, -5.794], [-0.041, 6.266, -5.777], [2.007, 6.02, -4.257], [-2.007, 2.007, -4.257], [-2.007, 6.02, -4.257], [-2.007, 10.033, -4.257], [-6.02, 6.02, -4.257], [2.007, 8.027, -2.838], [-2.007, 4.013, -2.838], [-2.007, 8.027, -2.838], [-6.02, 4.013, -2.838], [-6.02, 8.027, -2.838], [-4.013, 8.027, -1.419], [0.0, 0.0, -1.419], [0.0, 4.013, -1.419], [0.0, 8.027, -1.419], [-4.013, 4.013, -1.419], [-4.013, 10.033, 0.0], [0.0, 2.007, 0.0], [0.0, 6.02, 0.0], [0.0, 10.033, 0.0], [-4.013, 6.02, 0.0], [-2.007, 6.02, 1.419], [-2.007, 10.033, 1.419], [-6.02, 6.02, 1.419], [2.007, 6.02, 1.419], [-2.007, 2.007, 1.419], [-2.007, 8.027, 2.838], [-6.02, 4.013, 2.838], [-6.02, 8.027, 2.838], [2.007, 8.027, 2.838], [-2.007, 4.013, 2.838], [0.0, 4.013, 4.257], [0.0, 8.027, 4.257], [-4.013, 4.013, 4.257], [-4.013, 8.027, 4.257], [0.0, 0.0, 4.257], [0.076, 6.036, 5.748], [-0.023, 9.973, 5.699], [-3.829, 6.052, 5.735], [-4.097, 10.027, 5.623], [-0.04, 2.034, 5.71], [-5.95, 6.393, 7.032], [-2.047, 1.321, 7.049], [2.078, 6.746, 7.098], [-2.132, 9.738, 7.027], [-6.253, 4.07, 7.739], [-1.754, 6.246, 7.395], [-3.816, 6.008, 9.065], [-4.887, 3.494, 9.651], [-2.516, 8.576, 9.323], [-2.41, 1.998, 9.405], [-1.329, 4.767, 9.386], [0.19, 0.593, 9.563], [2.828, 6.1, 9.427], [0.04, 7.309, 9.404], [1.711, 3.222, 9.426], [-3.79, 6.092, 10.902], [-0.464, 9.346, 11.079], [0.806, 5.311, 11.024], [-3.075, 10.661, 11.174], [-0.405, 2.718, 11.026], [-4.454, 8.064, 11.083], [-3.032, 4.055, 11.25], [2.168, 8.015, 11.192], [-1.895, 6.705, 11.255], [-5.734, 5.387, 11.298], [-1.742, 10.028, 12.344], [2.187, 4.702, 12.272], [1.489, 6.642, 12.307], [-1.704, 3.319, 12.345], [0.839, 8.706, 12.333], [-3.784, 2.655, 12.332], [-3.805, 9.372, 12.336], [3.57, 7.354, 12.322], [-1.144, 8.064, 12.35], [0.209, 4.021, 12.29], [-1.1, 1.356, 12.3], [-0.471, 6.014, 12.326], [-6.453, 3.99, 12.384], [0.858, 2.033, 12.339], [-5.1, 6.762, 12.406], [-2.466, 5.382, 12.462], [-3.191, 7.417, 12.419], [-4.402, 4.695, 12.456], [2.867, 6.028, 13.505], [-2.441, 2.002, 13.517], [0.189, 7.363, 13.526], [-2.466, 8.743, 13.554], [-5.106, 3.335, 13.574], [1.539, 3.38, 13.511], [-1.098, 4.681, 13.547], [0.218, 0.679, 13.544], [-3.799, 6.064, 13.638], [-6.464, 4.028, 14.721], [-3.761, 2.671, 14.726], [-1.117, 1.344, 14.713], [-3.819, 9.402, 14.711], [-1.125, 8.049, 14.719], [1.541, 6.702, 14.696], [-5.17, 6.736, 14.74], [-2.432, 5.36, 14.746], [0.225, 4.021, 14.719], [-4.462, 4.684, 14.752], [-1.786, 3.342, 14.713], [0.892, 2.025, 14.706], [-1.785, 10.047, 14.74], [0.879, 8.698, 14.705], [3.555, 7.357, 14.704], [-3.123, 7.417, 14.755], [-0.464, 6.037, 14.72], [2.212, 4.705, 14.703], [-0.446, 9.378, 15.901], [2.218, 8.035, 15.885], [-3.13, 10.723, 15.897], [-1.788, 6.724, 15.91], [0.879, 5.374, 15.886], [-4.48, 8.075, 15.904], [-3.113, 4.02, 15.908], [-0.447, 2.687, 15.889], [-5.807, 5.376, 15.904], [-1.789, 10.048, 17.075], [0.888, 8.698, 17.073], [3.554, 7.369, 17.07], [-3.128, 7.406, 17.076], [-0.446, 6.051, 17.071], [2.214, 4.721, 17.072], [-4.457, 4.707, 17.08], [-1.775, 3.356, 17.081], [0.887, 2.031, 17.079], [-3.792, 2.685, 17.078], [-1.12, 1.344, 17.066], [-6.465, 4.027, 17.074], [-1.122, 8.054, 17.09], [1.55, 6.705, 17.077], [-3.791, 9.392, 17.088], [-2.461, 5.378, 17.074], [0.214, 4.034, 17.066], [-5.134, 6.721, 17.072], [0.212, 7.379, 18.267], [2.891, 6.039, 18.263], [-2.454, 8.729, 18.277], [-1.116, 4.726, 18.244], [1.56, 3.39, 18.246], [-3.789, 6.073, 18.25], [-2.459, 2.01, 18.25], [0.219, 0.679, 18.243], [-5.13, 3.356, 18.252], [-1.115, 8.059, 19.452], [1.54, 6.678, 19.427], [-3.794, 9.388, 19.446], [-2.438, 5.422, 19.422], [0.238, 4.088, 19.407], [-5.115, 6.761, 19.424], [-3.802, 2.667, 19.43], [-1.121, 1.337, 19.42], [-6.472, 4.019, 19.424], [0.877, 8.711, 19.446], [3.581, 7.363, 19.434], [-1.77, 10.052, 19.454], [-0.455, 6.049, 19.454], [2.222, 4.71, 19.454], [-3.123, 7.397, 19.462], [-1.79, 3.373, 19.382], [0.892, 2.035, 19.386], [-4.462, 4.715, 19.389]]}, "structure_relaxed_in_r2scan": {"lattice_angstrom": [[4.013, 8.027, 0.0], [-8.027, 4.013, 0.0], [-3.678, -2.658, 34.529]], "species": ["Ti", "Ti", "Ti", "Ti", "Ti", "Ti", "Ti", "Ti", "Ti", "H", "H", "H", "H", "H", "H", "H", "H", "H", "H", "H", "H", "H", "H", "H", "H", "H", "H", "Ti", "Ti", "Ti", "Ti", "Ti", "Ti", "Ti", "Ti", "Ti", "Ge", "Ge", "Ge", "Ge", "Ge", "Ge", "Ge", "Ge", "Ge", "Ge", "Ti", "Ge", "Ge", "Ge", "Ge", "Ge", "Ge", "Ge", "Ge", "Ge", "Ge", "Ge", "Ge", "Ge", "Ge", "Ge", "Ge", "Ge", "Ge", "Ge", "Ge", "Ge", "Ge", "Ge", "Ge", "Ge", "Ge", "Ge", "Ge", "Ge", "Ge", "Ge", "Ge", "Ge", "Ge", "Ge", "Ge", "Ge", "Ge", "Ge", "Ge", "Ge", "Ge", "Ge", "Ge", "Ge", "Ge", "Ge", "Ge", "Ge", "Ge", "Ge", "Ge", "Ge", "Ge", "Ge", "Ge", "Ge", "Ti", "Ge", "Ge", "Ge", "Ge", "Ge", "Ge", "Ge", "Ge", "H", "Ti", "Ti", "Ti", "Ti", "Ti", "Ti", "Ti", "Ti", "Ti", "H", "H", "H", "H", "H", "H", "H", "H", "H", "H", "H", "H", "H", "H", "H", "H", "H", "H", "Ti", "Ti", "Ti", "Ti", "Ti", "Ti", "Ti", "Ti", "Ti", "H", "H", "H", "H", "H", "H", "H", "H", "H", "H", "H", "H", "H", "H", "H", "H", "H", "H", "Ti", "Ti", "Ti", "Ti", "Ti", "Ti", "Ti", "Ti", "Ti", "H", "H", "H", "H", "H", "H", "H", "H", "H", "H", "H", "H", "H", "H", "H", "H", "H", "H", "Ti", "Ti", "Ti", "Ti", "Ti", "Ti", "Ti", "Ti", "Ti", "H", "H", "H", "H", "H", "H", "H", "H", "H", "H", "H", "H", "H", "H", "H", "H", "H", "H"], "cartesian_positions_angstrom": [[-2.099, 8.033, -13.949], [-4.776, 9.396, -13.981], [-0.77, 10.717, -13.901], [0.57, 6.703, -13.969], [-6.142, 6.648, -13.939], [1.901, 9.399, -13.908], [-3.452, 5.331, -13.911], [-0.788, 3.995, -13.917], [-3.45, 12.056, -13.914], [-1.45, 9.374, -12.723], [-5.473, 8.041, -12.87], [-0.77, 7.346, -12.773], [-3.424, 8.776, -12.804], [0.58, 10.071, -12.677], [-2.746, 6.686, -12.754], [1.256, 8.037, -12.766], [-4.815, 5.989, -12.72], [1.925, 6.064, -12.798], [-0.091, 5.35, -12.787], [0.543, 3.298, -12.722], [-2.127, 11.36, -12.704], [-4.11, 10.722, -12.743], [-4.111, 4.006, -12.644], [-2.113, 4.666, -12.673], [-1.473, 2.694, -12.657], [-6.817, 5.338, -12.676], [3.24, 8.725, -12.706], [-0.083, 8.656, -11.601], [-4.147, 7.469, -11.712], [1.291, 4.694, -11.682], [-2.81, 10.04, -11.498], [-1.346, 6.01, -11.546], [-2.778, 3.368, -11.363], [-0.176, 2.0, -11.432], [-5.505, 4.61, -11.467], [2.578, 7.376, -11.561], [-2.225, 8.073, -9.903], [-0.563, 4.095, -9.786], [-6.072, 6.704, -9.93], [-0.803, 10.464, -9.72], [-4.902, 9.475, -9.832], [0.678, 6.668, -9.848], [1.786, 9.238, -9.623], [-3.491, 5.729, -10.013], [-3.539, 11.999, -9.647], [-0.106, 8.648, -7.707], [-1.331, 6.415, -8.216], [-5.524, 8.019, -7.956], [0.174, 4.155, -7.161], [-7.306, 3.989, -7.11], [-3.041, 3.976, -8.446], [-3.33, 7.859, -6.943], [-4.789, 4.075, -6.784], [-0.024, 10.065, -5.653], [-4.026, 6.019, -5.539], [-3.929, 9.987, -5.742], [0.01, 2.019, -5.799], [-0.037, 6.264, -5.778], [2.007, 6.02, -4.257], [-2.007, 2.007, -4.257], [-2.007, 6.02, -4.257], [-2.007, 10.033, -4.257], [-6.02, 6.02, -4.257], [2.007, 8.027, -2.838], [-2.007, 4.013, -2.838], [-2.007, 8.027, -2.838], [-6.02, 4.013, -2.838], [-6.02, 8.027, -2.838], [-4.013, 8.027, -1.419], [0.0, 0.0, -1.419], [0.0, 4.013, -1.419], [0.0, 8.027, -1.419], [-4.013, 4.013, -1.419], [-4.013, 10.033, 0.0], [0.0, 2.007, 0.0], [0.0, 6.02, 0.0], [0.0, 10.033, 0.0], [-4.013, 6.02, 0.0], [-2.007, 6.02, 1.419], [-2.007, 10.033, 1.419], [-6.02, 6.02, 1.419], [2.007, 6.02, 1.419], [-2.007, 2.007, 1.419], [-2.007, 8.027, 2.838], [-6.02, 4.013, 2.838], [-6.02, 8.027, 2.838], [2.007, 8.027, 2.838], [-2.007, 4.013, 2.838], [0.0, 4.013, 4.257], [0.0, 8.027, 4.257], [-4.013, 4.013, 4.257], [-4.013, 8.027, 4.257], [0.0, 0.0, 4.257], [0.072, 6.046, 5.736], [-0.032, 9.977, 5.703], [-3.879, 6.039, 5.736], [-4.135, 10.022, 5.627], [-0.067, 2.033, 5.695], [-6.004, 6.386, 7.01], [-2.057, 1.346, 7.049], [2.039, 6.769, 7.12], [-2.154, 9.802, 7.012], [-6.276, 4.09, 7.79], [-1.814, 6.238, 7.315], [-3.824, 5.973, 8.92], [-4.842, 3.493, 9.631], [-2.475, 8.547, 9.227], [-2.395, 1.982, 9.426], [-1.307, 4.809, 9.406], [0.202, 0.657, 9.601], [2.802, 6.108, 9.438], [0.157, 7.357, 9.345], [1.75, 3.259, 9.409], [-3.762, 6.124, 10.804], [-0.458, 9.376, 11.098], [0.828, 5.325, 11.072], [-3.054, 10.672, 11.123], [-0.388, 2.753, 11.079], [-4.418, 8.085, 11.098], [-3.01, 4.059, 11.254], [2.207, 8.034, 11.21], [-1.848, 6.752, 11.19], [-5.711, 5.408, 11.253], [-1.748, 10.055, 12.337], [2.227, 4.711, 12.293], [1.529, 6.671, 12.322], [-1.702, 3.342, 12.369], [0.876, 8.73, 12.339], [-3.755, 2.677, 12.34], [-3.781, 9.4, 12.326], [3.599, 7.359, 12.317], [-1.111, 8.073, 12.341], [0.24, 4.036, 12.334], [-1.08, 1.382, 12.314], [-0.458, 6.045, 12.331], [-6.433, 4.015, 12.342], [0.902, 2.043, 12.336], [-5.09, 6.769, 12.389], [-2.421, 5.41, 12.424], [-3.141, 7.421, 12.388], [-4.397, 4.709, 12.421], [2.894, 6.041, 13.512], [-2.424, 2.015, 13.534], [0.22, 7.381, 13.526], [-2.444, 8.746, 13.536], [-5.1, 3.356, 13.55], [1.572, 3.378, 13.532], [-1.08, 4.708, 13.55], [0.242, 0.683, 13.526], [-3.775, 6.068, 13.601], [-6.452, 4.031, 14.71], [-3.765, 2.69, 14.713], [-1.091, 1.351, 14.705], [-3.791, 9.398, 14.702], [-1.11, 8.059, 14.706], [1.564, 6.712, 14.698], [-5.13, 6.726, 14.731], [-2.427, 5.374, 14.731], [0.24, 4.03, 14.719], [-4.445, 4.701, 14.73], [-1.762, 3.362, 14.711], [0.904, 2.028, 14.704], [-1.772, 10.062, 14.72], [0.898, 8.713, 14.705], [3.576, 7.375, 14.697], [-3.107, 7.413, 14.73], [-0.435, 6.053, 14.715], [2.235, 4.714, 14.704], [-0.436, 9.385, 15.889], [2.238, 8.042, 15.878], [-3.118, 10.725, 15.888], [-1.774, 6.725, 15.893], [0.898, 5.379, 15.885], [-4.457, 8.066, 15.894], [-3.104, 4.03, 15.894], [-0.431, 2.688, 15.888], [-5.789, 5.372, 15.894], [-1.778, 10.054, 17.066], [0.899, 8.709, 17.063], [3.571, 7.374, 17.066], [-3.116, 7.391, 17.069], [-0.438, 6.047, 17.064], [2.232, 4.71, 17.067], [-4.448, 4.703, 17.071], [-1.769, 3.363, 17.069], [0.902, 2.025, 17.07], [-3.782, 2.695, 17.067], [-1.104, 1.351, 17.063], [-6.456, 4.031, 17.067], [-1.11, 8.057, 17.073], [1.565, 6.713, 17.067], [-3.786, 9.393, 17.073], [-2.444, 5.379, 17.066], [0.232, 4.036, 17.063], [-5.119, 6.716, 17.066], [0.223, 7.379, 18.248], [2.9, 6.037, 18.25], [-2.451, 8.723, 18.253], [-1.104, 4.717, 18.241], [1.573, 3.372, 18.242], [-3.778, 6.054, 18.245], [-2.447, 2.017, 18.238], [0.232, 0.678, 18.245], [-5.122, 3.357, 18.246], [-1.113, 8.049, 19.427], [1.555, 6.697, 19.418], [-3.789, 9.382, 19.437], [-2.435, 5.396, 19.421], [0.242, 4.06, 19.411], [-5.114, 6.727, 19.427], [-3.787, 2.682, 19.422], [-1.112, 1.345, 19.414], [-6.459, 4.02, 19.429], [0.892, 8.712, 19.428], [3.58, 7.365, 19.43], [-1.779, 10.051, 19.436], [-0.445, 6.051, 19.435], [2.239, 4.702, 19.439], [-3.118, 7.39, 19.44], [-1.778, 3.37, 19.396], [0.91, 2.026, 19.404], [-4.45, 4.706, 19.406]]}}, {"contact_face": "(001)", "contact_strains_percent": [-0.7, -0.7], "area_angstrom2": 80.5, "formula": "H96Ge76Ti58", "electron_barrier_eV": 0.61, "hole_barrier_eV": 0.04, "interface_energy_J_per_m2": 1.21, "rough_electron_barriers_at_the_semiconductors_upper_and_lower_faces_from_the_field_in_its_middle_eV": [0.4, 0.83], "depth_of_the_deepest_atom_whose_bonding_differs_from_the_bulks_angstrom": 4.2, "k_mesh": [4, 4, 1], "largest_force_eV_per_angstrom": 0.103, "relaxation_settled": true, "thickest_mixed_layer_angstrom": 1.6, "contact_atoms": 154, "contact_atoms_over_3.6_angstrom_from_the_semiconductors": 101, "structure_from_the_learned_potential": {"lattice_angstrom": [[4.013, 8.027, 0.0], [-8.027, 4.013, 0.0], [2.932, -4.725, 36.066]], "species": ["H", "H", "H", "H", "H", "H", "H", "H", "H", "H", "H", "H", "H", "H", "H", "H", "Ti", "Ti", "Ti", "Ti", "Ti", "Ti", "Ti", "Ti", "H", "H", "H", "H", "H", "H", "H", "H", "H", "H", "H", "H", "H", "H", "H", "H", "Ti", "Ti", "Ti", "Ti", "Ti", "Ti", "Ti", "Ti", "Ge", "Ge", "Ge", "Ge", "Ge", "Ge", "Ge", "Ge", "Ti", "Ge", "Ge", "Ge", "Ge", "Ge", "Ge", "Ge", "Ge", "Ge", "Ge", "Ge", "Ge", "Ge", "Ge", "Ge", "Ge", "Ge", "Ge", "Ge", "Ge", "Ge", "Ge", "Ge", "Ge", "Ge", "Ge", "Ge", "Ge", "Ge", "Ge", "Ge", "Ge", "Ge", "Ge", "Ge", "Ge", "Ge", "Ge", "Ge", "Ge", "Ge", "Ge", "Ge", "Ge", "Ge", "Ge", "Ge", "Ge", "Ge", "Ge", "Ge", "Ge", "Ge", "Ge", "Ge", "Ge", "Ge", "Ge", "Ge", "Ti", "Ge", "Ge", "Ge", "Ge", "Ge", "Ge", "Ge", "Ge", "Ge", "Ti", "Ti", "Ti", "Ti", "Ti", "Ti", "Ti", "Ti", "H", "H", "H", "H", "H", "H", "H", "H", "H", "H", "H", "H", "H", "H", "H", "H", "Ti", "Ti", "Ti", "Ti", "Ti", "Ti", "Ti", "Ti", "H", "H", "H", "H", "H", "H", "H", "H", "H", "H", "H", "H", "H", "H", "H", "H", "Ti", "Ti", "Ti", "Ti", "Ti", "Ti", "Ti", "Ti", "H", "H", "H", "H", "H", "H", "H", "H", "H", "H", "H", "H", "H", "H", "H", "H", "Ti", "Ti", "Ti", "Ti", "Ti", "Ti", "Ti", "Ti", "H", "H", "H", "H", "H", "H", "H", "H", "H", "H", "H", "H", "H", "H", "H", "H", "Ti", "Ti", "Ti", "Ti", "Ti", "Ti", "Ti", "Ti"], "cartesian_positions_angstrom": [[-1.052, 2.105, -14.98], [1.945, 8.153, -14.992], [-7.071, 5.101, -14.973], [-4.041, 11.142, -14.991], [0.953, 6.107, -14.983], [-0.06, 9.142, -15.0], [-3.084, 3.132, -14.989], [-5.069, 4.1, -14.949], [-4.055, 6.067, -14.936], [-2.072, 5.086, -14.946], [-2.073, 10.162, -14.982], [-5.048, 9.083, -14.954], [-1.056, 7.113, -14.967], [-0.048, 4.077, -14.968], [-6.043, 7.095, -14.945], [-3.067, 8.11, -14.969], [-2.59, 1.659, -13.935], [2.478, 6.63, -13.958], [-6.578, 3.625, -13.876], [0.461, 2.577, -13.898], [-3.572, 4.564, -13.836], [-0.548, 5.58, -13.905], [-1.568, 8.666, -13.94], [-4.531, 7.566, -13.848], [1.96, 8.172, -12.903], [-3.105, 3.085, -12.684], [-4.083, 11.172, -12.794], [-0.066, 4.052, -12.793], [-1.097, 2.169, -12.828], [-5.081, 4.074, -12.728], [-2.072, 10.148, -12.779], [-0.105, 9.248, -12.816], [-4.99, 9.16, -12.856], [-7.048, 5.105, -12.75], [0.985, 6.138, -12.846], [-6.022, 6.962, -12.79], [-2.046, 5.0, -12.766], [-3.004, 8.13, -12.79], [-1.032, 7.158, -12.888], [-4.05, 6.023, -12.726], [-3.551, 9.673, -11.675], [-1.567, 3.549, -11.571], [-4.674, 2.627, -11.553], [-0.621, 0.678, -11.775], [0.459, 7.736, -11.853], [1.553, 4.536, -11.849], [-5.524, 5.488, -11.536], [-2.462, 6.564, -11.794], [-1.549, 8.606, -10.222], [2.435, 6.716, -10.263], [-4.348, 7.499, -10.384], [0.463, 2.497, -10.18], [-2.666, 1.604, -10.022], [-0.335, 5.666, -10.486], [-6.883, 3.665, -9.961], [-3.814, 4.188, -9.571], [1.745, 4.418, -9.108], [-1.99, 7.547, -8.082], [2.095, 8.091, -8.209], [-4.293, 8.01, -7.245], [-7.501, 4.002, -7.239], [-4.74, 4.034, -7.158], [-1.672, 5.049, -8.498], [0.047, 7.983, -6.848], [0.18, 4.021, -7.085], [-0.02, 10.132, -5.696], [-4.076, 6.017, -5.75], [-3.987, 10.014, -5.763], [0.016, 1.984, -5.724], [0.023, 5.937, -5.568], [2.007, 6.02, -4.257], [-2.007, 2.007, -4.257], [-2.007, 6.02, -4.257], [-2.007, 10.033, -4.257], [-6.02, 6.02, -4.257], [2.007, 8.027, -2.838], [-2.007, 4.013, -2.838], [-2.007, 8.027, -2.838], [-6.02, 4.013, -2.838], [-6.02, 8.027, -2.838], [-4.013, 8.027, -1.419], [0.0, 0.0, -1.419], [0.0, 4.013, -1.419], [0.0, 8.027, -1.419], [-4.013, 4.013, -1.419], [-4.013, 10.033, 0.0], [0.0, 2.007, 0.0], [0.0, 6.02, 0.0], [0.0, 10.033, 0.0], [-4.013, 6.02, 0.0], [-2.007, 6.02, 1.419], [-2.007, 10.033, 1.419], [-6.02, 6.02, 1.419], [2.007, 6.02, 1.419], [-2.007, 2.007, 1.419], [-2.007, 8.027, 2.838], [-6.02, 4.013, 2.838], [-6.02, 8.027, 2.838], [2.007, 8.027, 2.838], [-2.007, 4.013, 2.838], [0.0, 4.013, 4.257], [0.0, 8.027, 4.257], [-4.013, 4.013, 4.257], [-4.013, 8.027, 4.257], [0.0, 0.0, 4.257], [0.029, 5.961, 5.765], [0.014, 10.087, 5.672], [-4.038, 6.034, 5.762], [-4.045, 10.046, 5.594], [-0.048, 1.957, 5.754], [-6.063, 2.642, 6.857], [-2.065, 1.928, 7.238], [-6.083, 5.231, 7.117], [-1.902, 8.681, 8.306], [2.112, 5.418, 7.059], [-2.062, 6.311, 7.262], [-5.071, 7.267, 8.502], [1.887, 7.61, 8.104], [-1.734, 2.747, 9.674], [-2.787, 5.82, 9.663], [0.37, 6.851, 9.907], [-5.597, 4.975, 9.819], [-3.739, 9.021, 9.885], [-0.405, 9.795, 10.0], [1.058, 4.084, 9.81], [-0.511, -0.148, 9.898], [-0.809, 4.906, 11.301], [-3.641, 3.865, 11.288], [2.36, 5.885, 11.467], [1.455, 8.789, 11.484], [0.332, 1.927, 11.311], [-4.704, 6.966, 11.289], [-2.524, 10.944, 11.309], [-1.651, 7.874, 11.275], [0.766, 5.378, 12.448], [-4.163, 5.413, 12.373], [-2.212, 4.37, 12.452], [-0.203, 3.42, 12.42], [-1.08, 1.385, 12.493], [-3.124, 2.353, 12.433], [-7.142, 4.404, 12.404], [2.853, 4.38, 12.502], [1.894, 7.329, 12.584], [-6.19, 6.429, 12.426], [-4.074, 10.432, 12.44], [-5.099, 3.399, 12.455], [-0.153, 8.347, 12.464], [-1.183, 6.404, 12.437], [-3.158, 7.404, 12.41], [-2.121, 9.391, 12.419], [-1.657, 2.883, 13.558], [1.324, 3.889, 13.554], [3.423, 7.893, 13.584], [-5.647, 4.912, 13.511], [0.326, 6.867, 13.592], [-2.688, 5.902, 13.534], [-0.624, 9.89, 13.545], [-3.628, 8.904, 13.549], [-0.16, 3.382, 14.633], [1.863, 2.386, 14.608], [-1.134, 1.376, 14.63], [1.875, 7.389, 14.635], [-7.118, 4.404, 14.624], [-5.148, 3.391, 14.594], [-2.164, 4.398, 14.614], [-1.187, 6.382, 14.634], [0.852, 5.377, 14.647], [3.894, 6.378, 14.634], [-3.151, 2.375, 14.631], [-0.142, 8.394, 14.636], [2.865, 4.384, 14.612], [-3.155, 7.4, 14.62], [-4.167, 5.393, 14.616], [-2.128, 9.405, 14.62], [-0.66, 4.886, 15.709], [0.368, 1.882, 15.701], [-4.662, 6.898, 15.693], [-3.658, 3.887, 15.692], [1.369, 8.897, 15.703], [2.372, 5.886, 15.702], [-2.629, 10.913, 15.694], [-1.652, 7.901, 15.705], [-0.14, 3.383, 16.783], [-7.152, 4.389, 16.778], [-4.152, 5.393, 16.777], [-3.144, 2.383, 16.777], [1.874, 7.394, 16.78], [-5.154, 8.398, 16.78], [-2.139, 9.409, 16.781], [-1.147, 6.395, 16.784], [0.86, 5.388, 16.781], [-6.156, 6.394, 16.783], [-3.155, 7.395, 16.782], [-2.157, 4.382, 16.787], [-1.137, 1.379, 16.781], [-4.142, 10.411, 16.775], [-5.148, 3.387, 16.783], [-0.139, 8.402, 16.781], [-2.65, 5.892, 17.864], [-1.642, 2.88, 17.863], [1.365, 3.886, 17.861], [-5.651, 4.891, 17.864], [-0.632, 9.91, 17.86], [0.363, 6.899, 17.856], [3.38, 7.903, 17.855], [-3.648, 8.908, 17.856], [-2.14, 4.384, 18.942], [-1.131, 1.377, 18.945], [-6.16, 6.393, 18.942], [-5.142, 3.387, 18.944], [-0.122, 8.407, 18.939], [0.864, 5.395, 18.932], [-4.145, 10.415, 18.934], [-3.144, 7.404, 18.936], [-1.138, 6.398, 18.938], [-0.135, 3.377, 18.947], [-5.154, 8.411, 18.936], [-4.146, 5.385, 18.95], [-3.138, 2.375, 18.95], [1.871, 7.411, 18.933], [-7.158, 4.393, 18.942], [-2.141, 9.416, 18.935], [-4.653, 6.902, 20.015], [-3.634, 3.876, 20.036], [-0.638, 4.888, 20.019], [0.368, 1.873, 20.036], [-2.64, 10.922, 20.019], [-1.635, 7.915, 20.006], [1.384, 8.904, 20.034], [2.364, 5.913, 20.003]]}, "structure_relaxed_in_r2scan": {"lattice_angstrom": [[4.013, 8.027, 0.0], [-8.027, 4.013, 0.0], [2.941, -4.731, 35.909]], "species": ["H", "H", "H", "H", "H", "H", "H", "H", "H", "H", "H", "H", "H", "H", "H", "H", "Ti", "Ti", "Ti", "Ti", "Ti", "Ti", "Ti", "Ti", "H", "H", "H", "H", "H", "H", "H", "H", "H", "H", "H", "H", "H", "H", "H", "H", "Ti", "Ti", "Ti", "Ti", "Ti", "Ti", "Ti", "Ti", "Ge", "Ge", "Ge", "Ge", "Ge", "Ge", "Ge", "Ge", "Ti", "Ge", "Ge", "Ge", "Ge", "Ge", "Ge", "Ge", "Ge", "Ge", "Ge", "Ge", "Ge", "Ge", "Ge", "Ge", "Ge", "Ge", "Ge", "Ge", "Ge", "Ge", "Ge", "Ge", "Ge", "Ge", "Ge", "Ge", "Ge", "Ge", "Ge", "Ge", "Ge", "Ge", "Ge", "Ge", "Ge", "Ge", "Ge", "Ge", "Ge", "Ge", "Ge", "Ge", "Ge", "Ge", "Ge", "Ge", "Ge", "Ge", "Ge", "Ge", "Ge", "Ge", "Ge", "Ge", "Ge", "Ge", "Ge", "Ge", "Ti", "Ge", "Ge", "Ge", "Ge", "Ge", "Ge", "Ge", "Ge", "Ge", "Ti", "Ti", "Ti", "Ti", "Ti", "Ti", "Ti", "Ti", "H", "H", "H", "H", "H", "H", "H", "H", "H", "H", "H", "H", "H", "H", "H", "H", "Ti", "Ti", "Ti", "Ti", "Ti", "Ti", "Ti", "Ti", "H", "H", "H", "H", "H", "H", "H", "H", "H", "H", "H", "H", "H", "H", "H", "H", "Ti", "Ti", "Ti", "Ti", "Ti", "Ti", "Ti", "Ti", "H", "H", "H", "H", "H", "H", "H", "H", "H", "H", "H", "H", "H", "H", "H", "H", "Ti", "Ti", "Ti", "Ti", "Ti", "Ti", "Ti", "Ti", "H", "H", "H", "H", "H", "H", "H", "H", "H", "H", "H", "H", "H", "H", "H", "H", "Ti", "Ti", "Ti", "Ti", "Ti", "Ti", "Ti", "Ti"], "cartesian_positions_angstrom": [[-1.049, 2.118, -14.911], [1.929, 8.171, -14.96], [-7.07, 5.119, -14.91], [-4.045, 11.149, -14.944], [0.938, 6.118, -14.961], [-0.058, 9.156, -14.957], [-3.084, 3.148, -14.918], [-5.065, 4.116, -14.882], [-4.063, 6.073, -14.887], [-2.073, 5.087, -14.898], [-2.079, 10.182, -14.936], [-5.053, 9.096, -14.93], [-1.057, 7.118, -14.945], [-0.055, 4.059, -14.91], [-6.056, 7.09, -14.891], [-3.078, 8.126, -14.936], [-2.594, 1.67, -13.9], [2.456, 6.638, -13.966], [-6.588, 3.637, -13.844], [0.466, 2.58, -13.822], [-3.554, 4.585, -13.773], [-0.543, 5.578, -13.903], [-1.571, 8.672, -13.942], [-4.537, 7.59, -13.831], [1.924, 8.175, -12.891], [-3.09, 3.114, -12.633], [-4.107, 11.175, -12.794], [-0.072, 4.06, -12.75], [-1.114, 2.193, -12.764], [-5.077, 4.09, -12.702], [-2.094, 10.16, -12.757], [-0.127, 9.274, -12.804], [-5.012, 9.166, -12.846], [-7.05, 5.098, -12.704], [0.975, 6.152, -12.849], [-6.008, 6.99, -12.746], [-2.023, 4.983, -12.74], [-3.017, 8.15, -12.802], [-1.03, 7.153, -12.91], [-4.05, 6.044, -12.714], [-3.589, 9.686, -11.701], [-1.549, 3.581, -11.483], [-4.696, 2.64, -11.542], [-0.674, 0.665, -11.797], [0.416, 7.76, -11.883], [1.534, 4.562, -11.881], [-5.47, 5.504, -11.524], [-2.451, 6.564, -11.867], [-1.612, 8.578, -10.254], [2.332, 6.675, -10.262], [-4.299, 7.5, -10.396], [0.468, 2.414, -10.181], [-2.697, 1.604, -10.05], [-0.317, 5.704, -10.473], [-6.913, 3.664, -9.965], [-3.814, 4.059, -9.483], [1.762, 4.305, -9.116], [-1.985, 7.574, -8.082], [2.091, 8.143, -8.226], [-4.274, 8.02, -7.239], [-7.456, 3.993, -7.244], [-4.734, 4.012, -7.081], [-1.692, 5.069, -8.502], [0.06, 7.962, -6.848], [0.147, 4.031, -7.106], [-0.017, 10.095, -5.672], [-4.069, 6.031, -5.742], [-3.984, 10.016, -5.764], [0.014, 1.981, -5.738], [0.025, 5.928, -5.565], [2.007, 6.02, -4.257], [-2.007, 2.007, -4.257], [-2.007, 6.02, -4.257], [-2.007, 10.033, -4.257], [-6.02, 6.02, -4.257], [2.007, 8.027, -2.838], [-2.007, 4.013, -2.838], [-2.007, 8.027, -2.838], [-6.02, 4.013, -2.838], [-6.02, 8.027, -2.838], [-4.013, 8.027, -1.419], [0.0, 0.0, -1.419], [0.0, 4.013, -1.419], [0.0, 8.027, -1.419], [-4.013, 4.013, -1.419], [-4.013, 10.033, 0.0], [0.0, 2.007, 0.0], [0.0, 6.02, 0.0], [0.0, 10.033, 0.0], [-4.013, 6.02, 0.0], [-2.007, 6.02, 1.419], [-2.007, 10.033, 1.419], [-6.02, 6.02, 1.419], [2.007, 6.02, 1.419], [-2.007, 2.007, 1.419], [-2.007, 8.027, 2.838], [-6.02, 4.013, 2.838], [-6.02, 8.027, 2.838], [2.007, 8.027, 2.838], [-2.007, 4.013, 2.838], [0.0, 4.013, 4.257], [0.0, 8.027, 4.257], [-4.013, 4.013, 4.257], [-4.013, 8.027, 4.257], [0.0, 0.0, 4.257], [0.035, 5.974, 5.757], [0.055, 10.075, 5.665], [-4.048, 6.037, 5.778], [-4.037, 10.036, 5.574], [-0.007, 1.949, 5.801], [-6.03, 2.54, 6.836], [-2.046, 1.894, 7.262], [-6.055, 5.075, 7.167], [-1.886, 8.665, 8.398], [2.128, 5.424, 7.038], [-2.064, 6.361, 7.259], [-5.072, 7.279, 8.451], [1.954, 7.6, 8.089], [-1.799, 2.772, 9.715], [-2.746, 5.896, 9.665], [0.533, 6.996, 10.025], [-5.741, 4.934, 9.78], [-3.762, 9.025, 9.904], [-0.334, 9.868, 10.038], [1.096, 4.126, 9.852], [-0.624, -0.167, 10.028], [-0.816, 4.972, 11.293], [-3.678, 3.95, 11.331], [2.39, 5.886, 11.636], [1.446, 8.876, 11.701], [0.279, 1.967, 11.365], [-4.733, 6.904, 11.216], [-2.528, 10.94, 11.355], [-1.647, 7.927, 11.22], [0.757, 5.409, 12.482], [-4.196, 5.449, 12.382], [-2.208, 4.413, 12.444], [-0.233, 3.456, 12.437], [-1.058, 1.431, 12.582], [-3.15, 2.461, 12.5], [-7.154, 4.432, 12.43], [2.873, 4.301, 12.472], [1.888, 7.359, 12.652], [-6.202, 6.418, 12.408], [-4.055, 10.439, 12.512], [-5.12, 3.426, 12.464], [-0.183, 8.371, 12.504], [-1.195, 6.453, 12.422], [-3.166, 7.399, 12.348], [-2.117, 9.394, 12.427], [-1.665, 2.933, 13.601], [1.322, 3.891, 13.531], [3.424, 7.909, 13.655], [-5.668, 4.923, 13.524], [0.313, 6.885, 13.633], [-2.698, 5.921, 13.508], [-0.641, 9.923, 13.572], [-3.635, 8.882, 13.532], [-0.152, 3.405, 14.629], [1.854, 2.4, 14.598], [-1.144, 1.409, 14.655], [1.864, 7.395, 14.664], [-7.115, 4.415, 14.639], [-5.16, 3.416, 14.608], [-2.185, 4.439, 14.619], [-1.21, 6.386, 14.618], [0.841, 5.372, 14.635], [3.896, 6.36, 14.635], [-3.165, 2.404, 14.643], [-0.165, 8.417, 14.642], [2.859, 4.373, 14.595], [-3.17, 7.394, 14.599], [-4.171, 5.399, 14.595], [-2.148, 9.406, 14.606], [-0.67, 4.901, 15.701], [0.362, 1.898, 15.7], [-4.669, 6.896, 15.668], [-3.669, 3.903, 15.698], [1.356, 8.907, 15.703], [2.367, 5.877, 15.688], [-2.636, 10.91, 15.69], [-1.668, 7.902, 15.685], [-0.149, 3.397, 16.752], [-7.156, 4.393, 16.748], [-4.162, 5.405, 16.747], [-3.153, 2.393, 16.752], [1.872, 7.395, 16.747], [-5.158, 8.395, 16.74], [-2.143, 9.408, 16.747], [-1.159, 6.406, 16.751], [0.854, 5.39, 16.744], [-6.158, 6.397, 16.748], [-3.167, 7.394, 16.74], [-2.164, 4.39, 16.758], [-1.144, 1.383, 16.754], [-4.15, 10.41, 16.742], [-5.157, 3.386, 16.756], [-0.153, 8.404, 16.746], [-2.656, 5.898, 17.815], [-1.645, 2.882, 17.817], [1.362, 3.891, 17.807], [-5.658, 4.888, 17.814], [-0.633, 9.905, 17.815], [0.363, 6.903, 17.8], [3.378, 7.903, 17.808], [-3.651, 8.91, 17.799], [-2.144, 4.387, 18.868], [-1.13, 1.376, 18.877], [-6.164, 6.396, 18.861], [-5.145, 3.382, 18.872], [-0.118, 8.407, 18.871], [0.871, 5.406, 18.857], [-4.141, 10.42, 18.864], [-3.14, 7.417, 18.856], [-1.139, 6.41, 18.858], [-0.137, 3.378, 18.87], [-5.158, 8.424, 18.852], [-4.153, 5.382, 18.868], [-3.14, 2.37, 18.879], [1.871, 7.413, 18.861], [-7.161, 4.385, 18.874], [-2.145, 9.416, 18.862], [-4.652, 6.914, 19.891], [-3.638, 3.87, 19.936], [-0.631, 4.902, 19.904], [0.372, 1.871, 19.938], [-2.638, 10.912, 19.932], [-1.632, 7.924, 19.911], [1.392, 8.899, 19.944], [2.375, 5.924, 19.911]]}}, {"contact_face": "(110)", "contact_strains_percent": [-1.2, -5.7], "area_angstrom2": 96.6, "formula": "H110Ge89Ti67", "electron_barrier_eV": 0.61, "hole_barrier_eV": 0.05, "interface_energy_J_per_m2": 0.94, "rough_electron_barriers_at_the_semiconductors_upper_and_lower_faces_from_the_field_in_its_middle_eV": [0.51, 0.7], "depth_of_the_deepest_atom_whose_bonding_differs_from_the_bulks_angstrom": 4.3, "k_mesh": [4, 4, 1], "largest_force_eV_per_angstrom": 0.043, "relaxation_settled": true, "thickest_mixed_layer_angstrom": 1.6, "contact_atoms": 177, "contact_atoms_over_3.6_angstrom_from_the_semiconductors": 110, "structure_from_the_learned_potential": {"lattice_angstrom": [[4.013, 8.027, 0.0], [-8.027, 8.027, 0.0], [-0.376, -2.795, 34.107]], "species": ["Ti", "Ti", "Ti", "Ti", "Ti", "Ti", "Ti", "Ti", "Ti", "Ti", "Ti", "H", "H", "H", "H", "H", "H", "H", "H", "H", "H", "H", "H", "H", "H", "H", "H", "H", "H", "H", "H", "H", "H", "Ti", "Ti", "Ti", "Ti", "Ti", "Ti", "Ti", "Ti", "Ti", "Ti", "Ti", "Ge", "Ge", "Ge", "Ge", "Ge", "Ge", "Ge", "Ge", "Ge", "Ge", "Ge", "Ge", "Ge", "Ge", "Ge", "Ge", "Ge", "Ge", "Ge", "Ge", "Ge", "Ge", "Ge", "Ge", "Ge", "Ge", "Ge", "Ge", "Ge", "Ge", "Ge", "Ge", "Ge", "Ge", "Ge", "Ge", "Ge", "Ge", "Ge", "Ge", "Ge", "Ge", "Ge", "Ge", "Ge", "Ge", "Ge", "Ge", "Ge", "Ge", "Ge", "Ge", "Ge", "Ge", "Ge", "Ge", "Ge", "Ge", "Ge", "Ge", "Ge", "Ge", "Ge", "Ge", "Ge", "Ge", "Ge", "Ge", "Ge", "Ge", "Ge", "Ge", "Ge", "Ge", "Ge", "Ge", "Ge", "Ge", "Ti", "Ge", "Ge", "Ge", "Ge", "Ge", "Ge", "Ge", "Ge", "Ge", "Ge", "Ge", "Ti", "Ti", "Ti", "Ti", "Ti", "Ti", "Ti", "Ti", "Ti", "Ti", "Ti", "H", "H", "H", "H", "H", "H", "H", "H", "H", "H", "H", "H", "H", "H", "H", "H", "H", "H", "H", "H", "H", "H", "Ti", "Ti", "Ti", "Ti", "Ti", "Ti", "Ti", "Ti", "Ti", "Ti", "Ti", "H", "H", "H", "H", "H", "H", "H", "H", "H", "H", "H", "H", "H", "H", "H", "H", "H", "H", "H", "H", "H", "H", "Ti", "Ti", "Ti", "Ti", "Ti", "Ti", "Ti", "Ti", "Ti", "Ti", "Ti", "H", "H", "H", "H", "H", "H", "H", "H", "H", "H", "H", "H", "H", "H", "H", "H", "H", "H", "H", "H", "H", "H", "Ti", "Ti", "Ti", "Ti", "Ti", "Ti", "Ti", "Ti", "Ti", "Ti", "Ti", "H", "H", "H", "H", "H", "H", "H", "H", "H", "H", "H", "H", "H", "H", "H", "H", "H", "H", "H", "H", "H", "H"], "cartesian_positions_angstrom": [[-6.018, 10.029, -13.474], [-3.094, 9.286, -13.436], [-0.916, 2.75, -13.437], [-0.526, 5.664, -13.427], [-3.484, 6.374, -13.424], [2.395, 4.941, -13.426], [-6.405, 7.093, -13.425], [2.736, 7.857, -13.405], [-2.732, 12.206, -13.402], [-0.164, 8.574, -13.391], [0.168, 11.493, -13.39], [0.566, 2.414, -12.298], [-4.574, 9.622, -12.297], [-2.003, 6.02, -12.28], [-5.795, 11.475, -12.276], [-6.236, 8.582, -12.274], [0.947, 5.339, -12.252], [-1.637, 8.962, -12.243], [-4.956, 6.703, -12.25], [-2.372, 3.078, -12.244], [-4.185, 12.58, -12.228], [-3.839, 15.509, -12.228], [-0.699, 4.2, -12.229], [-3.305, 7.834, -12.226], [-1.12, 1.306, -12.212], [-2.886, 10.726, -12.21], [1.293, 8.206, -12.193], [-1.289, 11.86, -12.191], [-0.304, 7.095, -12.189], [-3.7, 4.939, -12.186], [2.576, 6.388, -12.193], [0.003, 10.032, -12.169], [-2.572, 13.673, -12.19], [0.37, 0.978, -11.096], [-4.374, 11.061, -11.094], [-1.807, 7.482, -11.096], [0.826, 3.87, -11.093], [-2.189, 4.56, -11.094], [-4.827, 8.174, -11.089], [-4.012, 14.045, -10.986], [-1.452, 10.393, -10.967], [1.462, 9.677, -10.968], [1.169, 6.74, -10.94], [-5.171, 5.304, -10.941], [-0.808, 2.788, -9.392], [-3.19, 9.26, -9.384], [-0.172, 8.517, -9.286], [0.184, 11.56, -9.287], [-3.427, 6.455, -9.331], [-0.568, 5.59, -9.323], [-2.778, 12.216, -9.216], [2.79, 7.866, -9.219], [-5.555, 12.77, -9.212], [-6.472, 7.301, -9.213], [-6.019, 10.039, -9.192], [-4.147, 12.122, -7.156], [-7.881, 7.945, -7.159], [-3.168, 8.032, -7.112], [-0.844, 4.016, -7.116], [-0.628, 8.068, -6.929], [-3.383, 3.976, -6.929], [0.002, 2.021, -5.76], [-0.029, 5.986, -5.718], [0.0, 10.036, -5.619], [-3.983, 6.06, -5.719], [-4.011, 10.025, -5.757], [-4.012, 14.049, -5.67], [-6.02, 6.02, -4.257], [-6.02, 10.033, -4.257], [2.007, 6.02, -4.257], [-2.007, 2.007, -4.257], [-2.007, 6.02, -4.257], [-2.007, 10.033, -4.257], [-6.02, 8.027, -2.838], [-6.02, 12.04, -2.838], [2.007, 8.027, -2.838], [-2.007, 4.013, -2.838], [-2.007, 8.027, -2.838], [-2.007, 12.04, -2.838], [-4.013, 4.013, -1.419], [-4.013, 8.027, -1.419], [-4.013, 12.04, -1.419], [-8.027, 8.027, -1.419], [0.0, 4.013, -1.419], [0.0, 8.027, -1.419], [-4.013, 6.02, 0.0], [-4.013, 10.033, 0.0], [-4.013, 14.047, 0.0], [0.0, 2.007, 0.0], [0.0, 6.02, 0.0], [0.0, 10.033, 0.0], [-2.007, 2.007, 1.419], [-2.007, 6.02, 1.419], [-2.007, 10.033, 1.419], [-6.02, 6.02, 1.419], [-6.02, 10.033, 1.419], [2.007, 6.02, 1.419], [-2.007, 4.013, 2.838], [-2.007, 8.027, 2.838], [-2.007, 12.04, 2.838], [-6.02, 8.027, 2.838], [-6.02, 12.04, 2.838], [2.007, 8.027, 2.838], [-8.027, 8.027, 4.257], [0.0, 4.013, 4.257], [0.0, 8.027, 4.257], [-4.013, 4.013, 4.257], [-4.013, 8.027, 4.257], [-4.013, 12.04, 4.257], [-0.015, 2.034, 5.645], [-0.013, 6.043, 5.773], [-0.069, 10.018, 5.699], [-3.972, 6.022, 5.715], [-3.917, 10.046, 5.66], [-4.088, 13.968, 5.786], [2.06, 2.605, 6.832], [1.83, 7.122, 7.108], [-5.992, 6.078, 7.119], [1.952, 9.595, 7.015], [-6.176, 8.448, 7.791], [-2.014, 6.01, 7.276], [-1.988, 9.666, 7.23], [2.506, 4.902, 8.046], [-1.864, 7.696, 9.177], [-1.584, 10.769, 9.416], [-2.133, 4.652, 9.375], [-4.305, 11.263, 9.605], [0.333, 0.926, 9.643], [-5.228, 5.461, 9.514], [0.636, 3.932, 9.481], [1.087, 6.792, 9.598], [1.532, 9.808, 9.461], [-4.654, 8.364, 9.645], [-3.955, 14.138, 9.669], [-3.427, 6.525, 11.175], [-0.245, 8.682, 11.07], [-3.788, 3.608, 11.135], [-3.066, 9.484, 11.283], [-0.625, 5.762, 11.267], [2.708, 7.95, 11.34], [-0.85, 2.863, 11.25], [2.321, 5.014, 11.322], [-6.373, 7.209, 11.401], [-2.719, 12.359, 11.416], [-6.004, 10.153, 11.358], [-1.608, 9.056, 12.398], [-3.644, 5.055, 12.407], [0.002, 10.15, 12.363], [1.194, 8.348, 12.394], [-2.368, 3.222, 12.387], [-1.202, 11.97, 12.434], [-2.043, 6.158, 12.43], [-3.276, 7.974, 12.445], [-4.859, 6.857, 12.464], [-0.397, 7.262, 12.407], [0.854, 5.412, 12.462], [-4.529, 9.791, 12.5], [0.16, -0.434, 12.518], [-4.23, 12.714, 12.519], [2.531, 6.478, 12.525], [-1.09, 1.406, 12.485], [0.544, 2.486, 12.494], [-0.739, 4.307, 12.48], [-2.924, 10.884, 12.55], [-2.56, 13.81, 12.599], [-6.198, 8.696, 12.562], [2.176, 3.584, 12.55], [1.438, 9.798, 13.607], [-1.424, 10.508, 13.63], [-1.83, 7.609, 13.628], [-2.204, 4.678, 13.624], [-5.07, 5.4, 13.663], [1.049, 6.89, 13.641], [-4.717, 8.322, 13.69], [-4.043, 14.169, 13.726], [-4.386, 11.247, 13.716], [0.346, 1.039, 13.704], [0.704, 3.961, 13.688], [-3.26, 7.951, 14.825], [-3.63, 5.033, 14.814], [0.01, 10.144, 14.797], [-0.392, 7.243, 14.807], [2.166, 3.593, 14.841], [-6.197, 8.689, 14.829], [-2.538, 13.789, 14.821], [-2.891, 10.867, 14.817], [-0.763, 4.329, 14.818], [-1.134, 1.413, 14.814], [2.503, 6.522, 14.828], [-4.561, 9.779, 14.879], [-4.922, 6.857, 14.858], [-1.272, 11.964, 14.838], [-1.643, 9.058, 14.83], [0.893, 5.43, 14.851], [0.536, 2.499, 14.872], [0.168, -0.421, 14.884], [-4.208, 12.704, 14.891], [-2.014, 6.14, 14.824], [-2.376, 3.216, 14.82], [1.26, 8.346, 14.825], [-6.387, 7.228, 16.009], [-2.73, 12.33, 16.006], [-3.093, 9.414, 16.008], [-3.462, 6.492, 16.002], [-0.933, 2.871, 16.001], [2.706, 7.985, 16.006], [2.346, 5.061, 16.018], [-6.03, 10.155, 16.018], [-3.829, 3.575, 15.99], [-0.194, 8.698, 15.993], [-0.567, 5.788, 16.0], [-4.923, 6.856, 17.153], [-1.271, 11.956, 17.152], [-1.641, 9.046, 17.164], [-2.014, 6.136, 17.164], [0.531, 2.508, 17.156], [0.168, -0.421, 17.149], [-4.203, 12.703, 17.153], [-4.56, 9.783, 17.158], [-2.382, 3.223, 17.158], [1.255, 8.339, 17.162], [0.889, 5.426, 17.165], [-6.208, 8.688, 17.191], [-2.562, 13.792, 17.189], [-2.924, 10.873, 17.195], [-3.282, 7.949, 17.191], [-0.737, 4.324, 17.19], [-1.11, 1.411, 17.19], [2.534, 6.522, 17.195], [2.179, 3.591, 17.197], [-3.649, 5.03, 17.184], [-0.01, 10.15, 17.187], [-0.376, 7.241, 17.191], [-4.029, 14.171, 18.334], [-4.386, 11.247, 18.347], [-4.745, 8.322, 18.338], [-5.114, 5.394, 18.333], [1.443, 9.798, 18.348], [1.076, 6.885, 18.355], [0.72, 3.966, 18.35], [0.354, 1.046, 18.333], [-1.469, 10.507, 18.35], [-1.83, 7.593, 18.356], [-2.194, 4.679, 18.348], [-2.566, 13.781, 19.478], [-2.93, 10.863, 19.501], [-3.29, 7.957, 19.5], [-3.658, 5.03, 19.49], [-1.101, 1.411, 19.488], [2.542, 6.511, 19.496], [2.184, 3.604, 19.5], [-6.206, 8.71, 19.479], [-0.014, 10.142, 19.507], [-0.375, 7.237, 19.52], [-0.733, 4.33, 19.506], [0.165, -0.417, 19.508], [-4.217, 12.714, 19.524], [-4.556, 9.777, 19.526], [-4.925, 6.852, 19.51], [-2.38, 3.222, 19.542], [1.251, 8.344, 19.541], [0.906, 5.42, 19.541], [0.554, 2.495, 19.527], [-1.301, 11.97, 19.529], [-1.654, 9.05, 19.543], [-1.998, 6.127, 19.541]]}, "structure_relaxed_in_r2scan": {"lattice_angstrom": [[4.013, 8.027, 0.0], [-8.027, 8.027, 0.0], [-0.373, -2.807, 34.109]], "species": ["Ti", "Ti", "Ti", "Ti", "Ti", "Ti", "Ti", "Ti", "Ti", "Ti", "Ti", "H", "H", "H", "H", "H", "H", "H", "H", "H", "H", "H", "H", "H", "H", "H", "H", "H", "H", "H", "H", "H", "H", "Ti", "Ti", "Ti", "Ti", "Ti", "Ti", "Ti", "Ti", "Ti", "Ti", "Ti", "Ge", "Ge", "Ge", "Ge", "Ge", "Ge", "Ge", "Ge", "Ge", "Ge", "Ge", "Ge", "Ge", "Ge", "Ge", "Ge", "Ge", "Ge", "Ge", "Ge", "Ge", "Ge", "Ge", "Ge", "Ge", "Ge", "Ge", "Ge", "Ge", "Ge", "Ge", "Ge", "Ge", "Ge", "Ge", "Ge", "Ge", "Ge", "Ge", "Ge", "Ge", "Ge", "Ge", "Ge", "Ge", "Ge", "Ge", "Ge", "Ge", "Ge", "Ge", "Ge", "Ge", "Ge", "Ge", "Ge", "Ge", "Ge", "Ge", "Ge", "Ge", "Ge", "Ge", "Ge", "Ge", "Ge", "Ge", "Ge", "Ge", "Ge", "Ge", "Ge", "Ge", "Ge", "Ge", "Ge", "Ge", "Ge", "Ti", "Ge", "Ge", "Ge", "Ge", "Ge", "Ge", "Ge", "Ge", "Ge", "Ge", "Ge", "Ti", "Ti", "Ti", "Ti", "Ti", "Ti", "Ti", "Ti", "Ti", "Ti", "Ti", "H", "H", "H", "H", "H", "H", "H", "H", "H", "H", "H", "H", "H", "H", "H", "H", "H", "H", "H", "H", "H", "H", "Ti", "Ti", "Ti", "Ti", "Ti", "Ti", "Ti", "Ti", "Ti", "Ti", "Ti", "H", "H", "H", "H", "H", "H", "H", "H", "H", "H", "H", "H", "H", "H", "H", "H", "H", "H", "H", "H", "H", "H", "Ti", "Ti", "Ti", "Ti", "Ti", "Ti", "Ti", "Ti", "Ti", "Ti", "Ti", "H", "H", "H", "H", "H", "H", "H", "H", "H", "H", "H", "H", "H", "H", "H", "H", "H", "H", "H", "H", "H", "H", "Ti", "Ti", "Ti", "Ti", "Ti", "Ti", "Ti", "Ti", "Ti", "Ti", "Ti", "H", "H", "H", "H", "H", "H", "H", "H", "H", "H", "H", "H", "H", "H", "H", "H", "H", "H", "H", "H", "H", "H"], "cartesian_positions_angstrom": [[-6.019, 10.037, -13.447], [-3.096, 9.308, -13.426], [-0.914, 2.742, -13.427], [-0.531, 5.666, -13.426], [-3.478, 6.385, -13.425], [2.393, 4.946, -13.417], [-6.404, 7.103, -13.416], [2.735, 7.856, -13.405], [-2.731, 12.221, -13.402], [-0.168, 8.588, -13.394], [0.173, 11.491, -13.392], [0.559, 2.409, -12.271], [-4.57, 9.64, -12.271], [-2.004, 6.025, -12.286], [-5.792, 11.491, -12.253], [-6.246, 8.585, -12.252], [0.938, 5.345, -12.257], [-1.637, 8.988, -12.243], [-4.947, 6.705, -12.256], [-2.372, 3.063, -12.242], [-4.185, 12.586, -12.228], [-3.839, 15.516, -12.228], [-0.698, 4.204, -12.229], [-3.312, 7.847, -12.228], [-1.119, 1.298, -12.201], [-2.891, 10.752, -12.201], [1.286, 8.212, -12.202], [-1.282, 11.866, -12.2], [-0.315, 7.116, -12.202], [-3.694, 4.935, -12.2], [2.566, 6.4, -12.194], [0.002, 10.039, -12.166], [-2.562, 13.676, -12.192], [0.356, 0.959, -11.078], [-4.368, 11.091, -11.08], [-1.815, 7.5, -11.13], [0.817, 3.882, -11.101], [-2.193, 4.552, -11.129], [-4.827, 8.168, -11.1], [-4.011, 14.052, -11.023], [-1.453, 10.415, -10.971], [1.457, 9.662, -10.97], [1.136, 6.752, -10.973], [-5.144, 5.3, -10.971], [-0.819, 2.838, -9.364], [-3.189, 9.215, -9.365], [-0.208, 8.497, -9.278], [0.212, 11.58, -9.277], [-3.381, 6.427, -9.318], [-0.627, 5.626, -9.318], [-2.783, 12.238, -9.236], [2.786, 7.839, -9.236], [-5.585, 12.816, -9.204], [-6.452, 7.263, -9.203], [-6.018, 10.038, -9.22], [-4.143, 12.119, -7.158], [-7.897, 7.948, -7.156], [-3.181, 8.066, -7.067], [-0.83, 3.975, -7.064], [-0.647, 8.068, -6.909], [-3.363, 3.976, -6.908], [0.005, 2.013, -5.736], [-0.027, 5.978, -5.725], [-0.0, 10.036, -5.611], [-3.986, 6.065, -5.724], [-4.018, 10.027, -5.738], [-4.013, 14.046, -5.663], [-6.02, 6.02, -4.257], [-6.02, 10.033, -4.257], [2.007, 6.02, -4.257], [-2.007, 2.007, -4.257], [-2.007, 6.02, -4.257], [-2.007, 10.033, -4.257], [-6.02, 8.027, -2.838], [-6.02, 12.04, -2.838], [2.007, 8.027, -2.838], [-2.007, 4.013, -2.838], [-2.007, 8.027, -2.838], [-2.007, 12.04, -2.838], [-4.013, 4.013, -1.419], [-4.013, 8.027, -1.419], [-4.013, 12.04, -1.419], [-8.027, 8.027, -1.419], [0.0, 4.013, -1.419], [0.0, 8.027, -1.419], [-4.013, 6.02, 0.0], [-4.013, 10.033, 0.0], [-4.013, 14.047, 0.0], [0.0, 2.007, 0.0], [0.0, 6.02, 0.0], [0.0, 10.033, 0.0], [-2.007, 2.007, 1.419], [-2.007, 6.02, 1.419], [-2.007, 10.033, 1.419], [-6.02, 6.02, 1.419], [-6.02, 10.033, 1.419], [2.007, 6.02, 1.419], [-2.007, 4.013, 2.838], [-2.007, 8.027, 2.838], [-2.007, 12.04, 2.838], [-6.02, 8.027, 2.838], [-6.02, 12.04, 2.838], [2.007, 8.027, 2.838], [-8.027, 8.027, 4.257], [0.0, 4.013, 4.257], [0.0, 8.027, 4.257], [-4.013, 4.013, 4.257], [-4.013, 8.027, 4.257], [-4.013, 12.04, 4.257], [-0.002, 2.026, 5.642], [-0.055, 6.046, 5.756], [-0.045, 10.015, 5.688], [-4.012, 6.023, 5.713], [-3.878, 10.04, 5.644], [-4.092, 14.006, 5.76], [2.087, 2.554, 6.808], [1.86, 7.041, 7.066], [-6.035, 6.085, 7.152], [1.973, 9.543, 7.003], [-6.174, 8.44, 7.856], [-2.051, 5.989, 7.29], [-1.953, 9.637, 7.21], [2.49, 4.765, 8.061], [-1.851, 7.67, 9.21], [-1.559, 10.724, 9.426], [-2.12, 4.636, 9.428], [-4.235, 11.245, 9.594], [0.287, 0.961, 9.673], [-5.22, 5.413, 9.518], [0.583, 3.944, 9.462], [1.13, 6.781, 9.589], [1.553, 9.797, 9.451], [-4.615, 8.343, 9.666], [-3.976, 14.13, 9.624], [-3.463, 6.452, 11.21], [-0.213, 8.682, 11.103], [-3.791, 3.56, 11.183], [-3.04, 9.444, 11.292], [-0.595, 5.761, 11.288], [2.688, 7.929, 11.352], [-0.852, 2.863, 11.298], [2.319, 5.003, 11.3], [-6.384, 7.227, 11.368], [-2.717, 12.364, 11.421], [-5.997, 10.162, 11.335], [-1.592, 9.04, 12.414], [-3.64, 5.015, 12.437], [0.007, 10.126, 12.403], [1.208, 8.34, 12.417], [-2.368, 3.203, 12.406], [-1.213, 11.949, 12.446], [-2.035, 6.137, 12.432], [-3.267, 7.936, 12.442], [-4.891, 6.858, 12.452], [-0.384, 7.255, 12.423], [0.882, 5.409, 12.464], [-4.526, 9.778, 12.472], [0.164, -0.429, 12.497], [-4.226, 12.708, 12.496], [2.534, 6.46, 12.515], [-1.102, 1.398, 12.488], [0.561, 2.481, 12.482], [-0.737, 4.314, 12.495], [-2.903, 10.87, 12.528], [-2.552, 13.82, 12.564], [-6.194, 8.705, 12.528], [2.18, 3.582, 12.534], [1.442, 9.786, 13.632], [-1.428, 10.494, 13.644], [-1.824, 7.593, 13.63], [-2.202, 4.67, 13.637], [-5.078, 5.394, 13.656], [1.068, 6.881, 13.65], [-4.724, 8.317, 13.67], [-4.026, 14.168, 13.7], [-4.381, 11.234, 13.689], [0.355, 1.033, 13.689], [0.714, 3.955, 13.68], [-3.269, 7.949, 14.809], [-3.639, 5.032, 14.808], [0.007, 10.141, 14.805], [-0.381, 7.236, 14.804], [2.181, 3.586, 14.825], [-6.197, 8.688, 14.819], [-2.543, 13.792, 14.817], [-2.9, 10.866, 14.811], [-0.75, 4.32, 14.814], [-1.116, 1.403, 14.815], [2.528, 6.509, 14.82], [-4.559, 9.775, 14.858], [-4.922, 6.858, 14.845], [-1.273, 11.963, 14.835], [-1.641, 9.045, 14.832], [0.9, 5.419, 14.847], [0.54, 2.494, 14.859], [0.175, -0.426, 14.866], [-4.202, 12.701, 14.864], [-2.012, 6.134, 14.826], [-2.374, 3.212, 14.83], [1.264, 8.334, 14.837], [-6.384, 7.226, 16.003], [-2.732, 12.33, 16.001], [-3.094, 9.411, 16.002], [-3.465, 6.492, 15.995], [-0.923, 2.862, 16.002], [2.719, 7.97, 16.006], [2.358, 5.047, 16.008], [-6.022, 10.151, 16.008], [-3.83, 3.573, 15.994], [-0.191, 8.69, 15.999], [-0.559, 5.779, 16.001], [-4.924, 6.859, 17.157], [-1.276, 11.964, 17.158], [-1.643, 9.05, 17.164], [-2.013, 6.137, 17.163], [0.54, 2.496, 17.16], [0.175, -0.428, 17.157], [-4.2, 12.7, 17.159], [-4.558, 9.782, 17.16], [-2.378, 3.219, 17.162], [1.264, 8.329, 17.164], [0.899, 5.414, 17.164], [-6.204, 8.688, 17.192], [-2.56, 13.793, 17.191], [-2.922, 10.874, 17.194], [-3.284, 7.953, 17.191], [-0.735, 4.318, 17.194], [-1.103, 1.4, 17.194], [2.541, 6.507, 17.196], [2.184, 3.585, 17.198], [-3.651, 5.036, 17.189], [-0.006, 10.148, 17.192], [-0.373, 7.234, 17.194], [-4.023, 14.163, 18.346], [-4.382, 11.242, 18.354], [-4.744, 8.322, 18.346], [-5.115, 5.397, 18.345], [1.45, 9.787, 18.354], [1.082, 6.871, 18.358], [0.724, 3.954, 18.355], [0.362, 1.034, 18.345], [-1.465, 10.509, 18.355], [-1.827, 7.594, 18.358], [-2.193, 4.678, 18.353], [-2.564, 13.784, 19.499], [-2.926, 10.866, 19.511], [-3.287, 7.961, 19.509], [-3.657, 5.038, 19.504], [-1.097, 1.397, 19.503], [2.544, 6.501, 19.508], [2.186, 3.594, 19.51], [-6.203, 8.701, 19.5], [-0.011, 10.137, 19.515], [-0.372, 7.233, 19.521], [-0.731, 4.326, 19.514], [0.171, -0.425, 19.529], [-4.213, 12.707, 19.54], [-4.556, 9.779, 19.541], [-4.927, 6.858, 19.53], [-2.378, 3.22, 19.543], [1.26, 8.329, 19.548], [0.906, 5.411, 19.55], [0.555, 2.49, 19.539], [-1.297, 11.971, 19.541], [-1.648, 9.053, 19.551], [-2.002, 6.135, 19.547]]}}, {"contact_face": "(101)", "contact_strains_percent": [-1.2, -2.9], "area_angstrom2": 96.6, "formula": "H114Ge108Ti60", "electron_barrier_eV": 0.47, "hole_barrier_eV": 0.18, "interface_energy_J_per_m2": 1.14, "rough_electron_barriers_at_the_semiconductors_upper_and_lower_faces_from_the_field_in_its_middle_eV": [0.55, 0.4], "k_mesh": [4, 4, 1], "largest_force_eV_per_angstrom": 0.08, "relaxation_settled": true, "thickest_mixed_layer_angstrom": 0.0, "contact_atoms": 174, "contact_atoms_over_3.6_angstrom_from_the_semiconductors": 112, "structure_from_the_learned_potential": {"lattice_angstrom": [[4.013, 8.027, 0.0], [-8.027, 8.027, 0.0], [-1.899, 1.717, 39.092]], "species": ["Ti", "Ti", "Ti", "Ti", "Ti", "Ti", "Ti", "Ti", "Ti", "Ti", "Ti", "Ti", "H", "H", "H", "H", "H", "H", "H", "H", "H", "H", "H", "H", "H", "H", "H", "H", "H", "H", "H", "H", "H", "H", "H", "H", "Ti", "Ti", "Ti", "Ti", "Ti", "Ti", "Ti", "Ti", "Ti", "Ti", "Ti", "Ti", "H", "H", "H", "H", "H", "H", "H", "H", "Ge", "Ge", "Ge", "Ge", "Ge", "Ge", "Ge", "Ge", "Ge", "Ge", "Ge", "Ge", "Ge", "Ge", "Ge", "Ge", "Ge", "Ge", "Ge", "Ge", "Ge", "Ge", "Ge", "Ge", "Ge", "Ge", "Ge", "Ge", "Ge", "Ge", "Ge", "Ge", "Ge", "Ge", "Ge", "Ge", "Ge", "Ge", "Ge", "Ge", "Ge", "Ge", "Ge", "Ge", "Ge", "Ge", "Ge", "Ge", "Ge", "Ge", "Ge", "Ge", "Ge", "Ge", "Ge", "Ge", "Ge", "Ge", "Ge", "Ge", "Ge", "Ge", "Ge", "Ge", "Ge", "Ge", "Ge", "Ge", "Ge", "Ge", "Ge", "Ge", "Ge", "Ge", "Ge", "Ge", "Ge", "Ge", "Ge", "Ge", "Ge", "Ge", "Ge", "Ge", "Ge", "Ge", "Ge", "Ge", "Ge", "Ge", "Ge", "Ge", "Ge", "Ge", "Ge", "Ge", "Ge", "Ge", "Ge", "Ge", "Ge", "Ge", "Ge", "Ge", "Ge", "Ge", "Ge", "Ge", "H", "H", "H", "H", "H", "H", "H", "H", "H", "H", "Ti", "Ti", "Ti", "Ti", "Ti", "Ti", "Ti", "Ti", "Ti", "Ti", "Ti", "Ti", "H", "H", "H", "H", "H", "H", "H", "H", "H", "H", "H", "H", "H", "H", "H", "H", "H", "H", "H", "H", "H", "H", "H", "H", "Ti", "Ti", "Ti", "Ti", "Ti", "Ti", "Ti", "Ti", "Ti", "Ti", "Ti", "Ti", "H", "H", "H", "H", "H", "H", "H", "H", "H", "H", "H", "H", "H", "H", "H", "H", "H", "H", "H", "H", "H", "H", "H", "H", "Ti", "Ti", "Ti", "Ti", "Ti", "Ti", "Ti", "Ti", "Ti", "Ti", "Ti", "Ti", "H", "H", "H", "H", "H", "H", "H", "H", "H", "H", "H", "H", "H", "H", "H", "H", "H", "H", "H", "H", "H", "H", "H", "H"], "cartesian_positions_angstrom": [[-3.392, 4.838, -16.207], [-2.059, 7.545, -16.21], [-0.402, 4.833, -16.192], [-0.722, 10.19, -16.171], [-3.733, 10.199, -16.168], [-6.747, 10.169, -16.132], [0.984, 7.5, -16.138], [-5.098, 7.519, -16.134], [-2.4, 12.888, -16.126], [-5.409, 12.879, -16.114], [-4.068, 15.515, -16.105], [-1.713, 2.156, -16.104], [-3.554, 6.606, -15.551], [-0.541, 6.603, -15.533], [-0.866, 11.958, -15.512], [1.109, 3.915, -15.498], [-3.891, 11.956, -15.463], [0.788, 9.26, -15.452], [-5.21, 9.28, -15.422], [-0.206, 1.219, -15.401], [-1.889, 3.92, -15.425], [-2.217, 9.284, -15.433], [-6.57, 6.597, -15.346], [2.47, 6.588, -15.339], [-0.493, 4.808, -14.29], [-3.369, 4.805, -14.299], [-4.09, 15.404, -14.246], [-3.712, 10.182, -14.272], [-2.092, 7.551, -14.293], [-0.746, 10.182, -14.26], [-6.795, 10.101, -14.212], [0.974, 7.433, -14.185], [-5.152, 7.477, -14.185], [-2.405, 12.894, -14.171], [-5.494, 12.884, -14.155], [-1.74, 2.092, -14.128], [-3.559, 6.599, -13.685], [-0.613, 6.599, -13.666], [-0.846, 11.96, -13.628], [0.988, 3.874, -13.625], [0.717, 9.199, -13.566], [-3.939, 11.926, -13.553], [-5.158, 9.269, -13.508], [-0.232, 1.082, -13.483], [-1.915, 3.862, -13.513], [-2.224, 9.273, -13.501], [-2.593, 14.6, -13.352], [2.461, 6.578, -13.319], [-5.503, 11.07, -12.995], [-2.069, 5.713, -12.992], [-2.329, 11.094, -12.959], [-3.679, 8.267, -12.799], [-0.734, 8.279, -12.779], [-6.594, 8.391, -12.737], [2.181, 8.385, -12.691], [-4.134, 15.424, -12.385], [0.158, 5.359, -11.447], [-4.141, 5.388, -11.419], [0.012, 10.726, -11.404], [0.004, 2.692, -11.381], [-4.008, 13.224, -11.289], [-3.99, 10.54, -11.221], [-1.989, 5.87, -10.105], [-2.002, 2.222, -9.995], [2.045, 5.901, -9.952], [-2.033, 13.923, -9.945], [-1.94, 10.116, -9.929], [-6.054, 10.132, -9.925], [2.024, 8.071, -8.716], [-1.982, 7.97, -8.709], [-6.042, 8.014, -8.644], [-2.003, 4.078, -8.412], [-2.002, 12.027, -8.393], [2.014, 4.013, -8.383], [0.015, 8.021, -7.22], [-3.995, 8.011, -7.213], [3.995, 8.04, -7.184], [0.01, 12.055, -7.025], [-0.004, 4.034, -7.023], [-4.006, 12.037, -7.014], [-0.002, 1.989, -5.681], [0.006, 6.066, -5.681], [0.002, 10.0, -5.696], [-4.013, 6.057, -5.678], [-4.011, 9.989, -5.688], [-4.016, 14.084, -5.68], [-6.02, 6.02, -4.257], [-6.02, 10.033, -4.257], [2.007, 6.02, -4.257], [-2.007, 2.007, -4.257], [-2.007, 6.02, -4.257], [-2.007, 10.033, -4.257], [-6.02, 8.027, -2.838], [-6.02, 12.04, -2.838], [2.007, 8.027, -2.838], [-2.007, 4.013, -2.838], [-2.007, 8.027, -2.838], [-2.007, 12.04, -2.838], [-4.013, 4.013, -1.419], [-4.013, 8.027, -1.419], [-4.013, 12.04, -1.419], [-8.027, 8.027, -1.419], [0.0, 4.013, -1.419], [0.0, 8.027, -1.419], [-4.013, 6.02, 0.0], [-4.013, 10.033, 0.0], [-4.013, 14.047, 0.0], [0.0, 2.007, 0.0], [0.0, 6.02, 0.0], [0.0, 10.033, 0.0], [-2.007, 2.007, 1.419], [-2.007, 6.02, 1.419], [-2.007, 10.033, 1.419], [-6.02, 6.02, 1.419], [-6.02, 10.033, 1.419], [2.007, 6.02, 1.419], [-2.007, 4.013, 2.838], [-2.007, 8.027, 2.838], [-2.007, 12.04, 2.838], [-6.02, 8.027, 2.838], [-6.02, 12.04, 2.838], [2.007, 8.027, 2.838], [-8.027, 8.027, 4.257], [0.0, 4.013, 4.257], [0.0, 8.027, 4.257], [-4.013, 4.013, 4.257], [-4.013, 8.027, 4.257], [-4.013, 12.04, 4.257], [-0.006, 1.988, 5.688], [-0.01, 6.035, 5.688], [-0.008, 10.014, 5.682], [-4.021, 6.038, 5.677], [-4.008, 10.015, 5.682], [-4.013, 14.066, 5.682], [2.006, 6.065, 7.104], [-6.014, 9.99, 7.103], [-6.019, 6.046, 7.111], [-2.028, 6.063, 7.111], [1.99, 9.989, 7.112], [-2.008, 9.975, 7.12], [-6.003, 12.042, 8.427], [-2.054, 4.015, 8.433], [-2.011, 12.021, 8.445], [-5.991, 8.018, 8.621], [1.972, 8.025, 8.64], [-2.015, 8.013, 8.66], [-0.016, 4.077, 9.74], [-4.005, 11.996, 9.832], [-0.034, 12.0, 9.855], [-8.018, 8.051, 10.041], [-4.012, 8.0, 10.156], [-0.028, 8.016, 10.169], [-0.03, 2.192, 11.244], [-3.998, 13.952, 11.301], [-0.023, 5.856, 11.435], [-3.997, 5.839, 11.44], [-4.052, 10.131, 11.462], [-0.033, 10.144, 11.473], [-6.137, 10.725, 12.707], [2.078, 5.386, 12.707], [-2.061, 13.414, 12.731], [-1.947, 2.573, 12.751], [-2.001, 5.189, 12.881], [-2.06, 10.599, 12.9], [-0.524, 7.651, 14.289], [2.47, 7.695, 14.295], [-3.525, 7.637, 14.304], [-6.55, 7.696, 14.317], [-3.894, 12.921, 14.468], [-0.164, 2.236, 14.527], [-4.746, 4.922, 14.555], [0.772, 10.302, 14.61], [-5.118, 10.266, 14.642], [1.033, 4.912, 14.655], [-4.049, 14.76, 15.007], [-5.045, 6.723, 15.061], [1.017, 6.725, 15.064], [-5.405, 12.042, 15.084], [-2.304, 12.126, 15.1], [2.338, 9.39, 15.129], [-3.613, 9.388, 15.117], [-1.992, 6.75, 15.129], [-0.684, 9.37, 15.146], [-6.643, 9.407, 15.137], [-0.415, 3.992, 15.196], [-3.294, 4.04, 15.235], [-0.143, 0.433, 15.775], [-0.508, 5.802, 15.785], [0.831, 8.461, 15.797], [-3.786, 11.169, 15.785], [2.526, 5.813, 15.786], [-5.116, 8.469, 15.79], [-2.528, 13.866, 15.793], [-3.487, 5.841, 15.812], [-0.83, 11.15, 15.826], [-2.154, 8.465, 15.821], [1.142, 3.122, 15.857], [-1.842, 3.08, 15.91], [-4.05, 14.729, 16.938], [0.973, 6.687, 16.985], [-5.054, 6.694, 16.984], [-3.705, 9.371, 17.009], [-5.389, 12.041, 17.016], [-2.037, 6.696, 17.025], [-0.705, 9.368, 17.037], [-2.366, 12.065, 17.027], [-6.715, 9.374, 17.043], [2.3, 9.37, 17.062], [-0.377, 4.001, 17.075], [-3.373, 4.014, 17.103], [2.49, 5.782, 17.7], [-0.191, 0.423, 17.709], [-2.538, 13.822, 17.706], [-3.863, 11.146, 17.706], [-0.523, 5.778, 17.728], [0.813, 8.443, 17.732], [-5.209, 8.451, 17.715], [-3.537, 5.789, 17.737], [-0.874, 11.132, 17.749], [-2.199, 8.456, 17.738], [1.16, 3.103, 17.758], [-1.864, 3.088, 17.805], [-0.686, 7.533, 18.414], [-2.019, 4.87, 18.438], [0.638, 10.198, 18.447], [-2.369, 10.213, 18.413], [-3.697, 7.545, 18.402], [-1.027, 12.901, 18.418], [-4.026, 12.901, 18.403], [-5.346, 10.21, 18.408], [-6.706, 7.542, 18.402], [2.331, 7.531, 18.41], [0.998, 4.872, 18.422], [-0.334, 2.172, 18.442], [-2.246, 8.42, 19.648], [-3.586, 5.738, 19.652], [-0.905, 11.093, 19.663], [-3.922, 11.1, 19.633], [-5.271, 8.42, 19.633], [-2.583, 13.771, 19.632], [2.43, 5.746, 19.634], [1.087, 3.071, 19.668], [-0.25, 0.395, 19.639], [0.764, 8.422, 19.654], [-0.581, 5.741, 19.65], [-1.916, 3.062, 19.7], [-2.406, 10.185, 20.327], [-3.751, 7.508, 20.31], [-1.069, 12.854, 20.332], [-4.082, 12.864, 20.322], [-5.424, 10.185, 20.321], [-6.767, 7.507, 20.328], [2.273, 7.503, 20.34], [0.934, 4.838, 20.342], [-0.402, 2.148, 20.358], [0.602, 10.178, 20.369], [-0.731, 7.505, 20.331], [-2.074, 4.827, 20.354], [-0.895, 9.258, 21.034], [-2.233, 6.596, 20.995], [-3.571, 3.913, 21.056], [-2.569, 11.943, 21.007], [-3.904, 9.268, 20.983], [-5.244, 6.592, 20.985], [-4.241, 14.616, 21.035], [-5.575, 11.946, 21.01], [-6.912, 9.261, 21.031], [2.117, 9.255, 21.05], [0.778, 6.592, 21.044], [-0.554, 3.912, 21.038], [-2.43, 10.143, 22.24], [-3.802, 7.486, 22.215], [-1.106, 12.805, 22.251], [-4.135, 12.839, 22.242], [-5.498, 10.151, 22.24], [-6.821, 7.48, 22.246], [2.214, 7.468, 22.272], [0.868, 4.802, 22.261], [-0.478, 2.106, 22.274], [0.57, 10.144, 22.285], [-0.787, 7.464, 22.255], [-2.128, 4.774, 22.263]]}, "structure_relaxed_in_r2scan": {"lattice_angstrom": [[4.013, 8.027, 0.0], [-8.027, 8.027, 0.0], [-1.884, 1.743, 39.112]], "species": ["Ti", "Ti", "Ti", "Ti", "Ti", "Ti", "Ti", "Ti", "Ti", "Ti", "Ti", "Ti", "H", "H", "H", "H", "H", "H", "H", "H", "H", "H", "H", "H", "H", "H", "H", "H", "H", "H", "H", "H", "H", "H", "H", "H", "Ti", "Ti", "Ti", "Ti", "Ti", "Ti", "Ti", "Ti", "Ti", "Ti", "Ti", "Ti", "H", "H", "H", "H", "H", "H", "H", "H", "Ge", "Ge", "Ge", "Ge", "Ge", "Ge", "Ge", "Ge", "Ge", "Ge", "Ge", "Ge", "Ge", "Ge", "Ge", "Ge", "Ge", "Ge", "Ge", "Ge", "Ge", "Ge", "Ge", "Ge", "Ge", "Ge", "Ge", "Ge", "Ge", "Ge", "Ge", "Ge", "Ge", "Ge", "Ge", "Ge", "Ge", "Ge", "Ge", "Ge", "Ge", "Ge", "Ge", "Ge", "Ge", "Ge", "Ge", "Ge", "Ge", "Ge", "Ge", "Ge", "Ge", "Ge", "Ge", "Ge", "Ge", "Ge", "Ge", "Ge", "Ge", "Ge", "Ge", "Ge", "Ge", "Ge", "Ge", "Ge", "Ge", "Ge", "Ge", "Ge", "Ge", "Ge", "Ge", "Ge", "Ge", "Ge", "Ge", "Ge", "Ge", "Ge", "Ge", "Ge", "Ge", "Ge", "Ge", "Ge", "Ge", "Ge", "Ge", "Ge", "Ge", "Ge", "Ge", "Ge", "Ge", "Ge", "Ge", "Ge", "Ge", "Ge", "Ge", "Ge", "Ge", "Ge", "Ge", "Ge", "H", "H", "H", "H", "H", "H", "H", "H", "H", "H", "Ti", "Ti", "Ti", "Ti", "Ti", "Ti", "Ti", "Ti", "Ti", "Ti", "Ti", "Ti", "H", "H", "H", "H", "H", "H", "H", "H", "H", "H", "H", "H", "H", "H", "H", "H", "H", "H", "H", "H", "H", "H", "H", "H", "Ti", "Ti", "Ti", "Ti", "Ti", "Ti", "Ti", "Ti", "Ti", "Ti", "Ti", "Ti", "H", "H", "H", "H", "H", "H", "H", "H", "H", "H", "H", "H", "H", "H", "H", "H", "H", "H", "H", "H", "H", "H", "H", "H", "Ti", "Ti", "Ti", "Ti", "Ti", "Ti", "Ti", "Ti", "Ti", "Ti", "Ti", "Ti", "H", "H", "H", "H", "H", "H", "H", "H", "H", "H", "H", "H", "H", "H", "H", "H", "H", "H", "H", "H", "H", "H", "H", "H"], "cartesian_positions_angstrom": [[-3.382, 4.816, -16.172], [-2.055, 7.525, -16.175], [-0.396, 4.811, -16.153], [-0.722, 10.169, -16.172], [-3.729, 10.183, -16.158], [-6.744, 10.151, -16.134], [0.98, 7.494, -16.124], [-5.087, 7.496, -16.123], [-2.398, 12.881, -16.138], [-5.404, 12.862, -16.123], [-4.068, 15.507, -16.087], [-1.702, 2.142, -16.108], [-3.541, 6.594, -15.494], [-0.536, 6.588, -15.49], [-0.868, 11.947, -15.5], [1.124, 3.898, -15.479], [-3.881, 11.96, -15.455], [0.806, 9.26, -15.438], [-5.21, 9.264, -15.415], [-0.199, 1.207, -15.387], [-1.881, 3.89, -15.405], [-2.209, 9.288, -15.43], [-6.56, 6.584, -15.343], [2.47, 6.566, -15.34], [-0.49, 4.809, -14.24], [-3.367, 4.817, -14.259], [-4.092, 15.375, -14.223], [-3.724, 10.179, -14.241], [-2.103, 7.57, -14.252], [-0.738, 10.171, -14.244], [-6.794, 10.077, -14.183], [0.94, 7.421, -14.153], [-5.125, 7.472, -14.136], [-2.406, 12.877, -14.142], [-5.499, 12.852, -14.135], [-1.728, 2.077, -14.081], [-3.535, 6.612, -13.608], [-0.651, 6.611, -13.614], [-0.835, 11.949, -13.62], [0.978, 3.83, -13.614], [0.73, 9.187, -13.554], [-3.936, 11.919, -13.527], [-5.16, 9.27, -13.481], [-0.225, 1.042, -13.462], [-1.93, 3.838, -13.461], [-2.223, 9.295, -13.466], [-2.577, 14.583, -13.319], [2.437, 6.548, -13.298], [-5.504, 11.073, -12.932], [-2.074, 5.693, -12.933], [-2.321, 11.127, -12.914], [-3.674, 8.281, -12.729], [-0.728, 8.283, -12.724], [-6.599, 8.369, -12.686], [2.186, 8.351, -12.66], [-4.153, 15.405, -12.348], [0.188, 5.344, -11.479], [-4.216, 5.367, -11.419], [-0.003, 10.72, -11.423], [0.022, 2.668, -11.386], [-4.014, 13.246, -11.326], [-3.982, 10.546, -11.229], [-2.007, 5.928, -10.143], [-2.0, 2.209, -10.0], [2.052, 5.931, -9.966], [-2.074, 13.954, -9.931], [-1.94, 10.114, -9.931], [-6.053, 10.124, -9.929], [2.021, 8.077, -8.684], [-1.984, 7.984, -8.678], [-6.042, 8.031, -8.608], [-2.015, 4.1, -8.449], [-2.014, 12.033, -8.406], [2.014, 4.021, -8.408], [0.012, 8.03, -7.198], [-3.996, 8.022, -7.193], [3.996, 8.05, -7.163], [0.006, 12.068, -7.04], [-0.012, 4.043, -7.047], [-4.013, 12.039, -7.02], [-0.004, 2.006, -5.682], [0.007, 6.064, -5.682], [0.002, 10.016, -5.696], [-4.014, 6.06, -5.676], [-4.012, 9.997, -5.682], [-4.018, 14.084, -5.68], [-6.02, 6.02, -4.257], [-6.02, 10.033, -4.257], [2.007, 6.02, -4.257], [-2.007, 2.007, -4.257], [-2.007, 6.02, -4.257], [-2.007, 10.033, -4.257], [-6.02, 8.027, -2.838], [-6.02, 12.04, -2.838], [2.007, 8.027, -2.838], [-2.007, 4.013, -2.838], [-2.007, 8.027, -2.838], [-2.007, 12.04, -2.838], [-4.013, 4.013, -1.419], [-4.013, 8.027, -1.419], [-4.013, 12.04, -1.419], [-8.027, 8.027, -1.419], [0.0, 4.013, -1.419], [0.0, 8.027, -1.419], [-4.013, 6.02, 0.0], [-4.013, 10.033, 0.0], [-4.013, 14.047, 0.0], [0.0, 2.007, 0.0], [0.0, 6.02, 0.0], [0.0, 10.033, 0.0], [-2.007, 2.007, 1.419], [-2.007, 6.02, 1.419], [-2.007, 10.033, 1.419], [-6.02, 6.02, 1.419], [-6.02, 10.033, 1.419], [2.007, 6.02, 1.419], [-2.007, 4.013, 2.838], [-2.007, 8.027, 2.838], [-2.007, 12.04, 2.838], [-6.02, 8.027, 2.838], [-6.02, 12.04, 2.838], [2.007, 8.027, 2.838], [-8.027, 8.027, 4.257], [0.0, 4.013, 4.257], [0.0, 8.027, 4.257], [-4.013, 4.013, 4.257], [-4.013, 8.027, 4.257], [-4.013, 12.04, 4.257], [-0.002, 1.987, 5.691], [-0.007, 6.033, 5.692], [-0.002, 10.014, 5.684], [-4.019, 6.038, 5.678], [-4.003, 10.016, 5.683], [-4.013, 14.066, 5.681], [2.011, 6.06, 7.108], [-6.007, 9.997, 7.102], [-6.018, 6.047, 7.106], [-2.027, 6.058, 7.113], [1.996, 9.998, 7.116], [-2.0, 9.98, 7.12], [-5.991, 12.041, 8.443], [-2.044, 4.021, 8.456], [-2.003, 12.027, 8.449], [-5.986, 8.022, 8.604], [1.978, 8.026, 8.629], [-2.01, 8.011, 8.649], [0.002, 4.077, 9.771], [-3.988, 11.998, 9.85], [-0.032, 12.016, 9.88], [-8.009, 8.061, 10.016], [-4.01, 8.004, 10.134], [-0.018, 8.013, 10.153], [-0.015, 2.177, 11.268], [-3.976, 13.979, 11.295], [-0.025, 5.871, 11.471], [-3.981, 5.869, 11.472], [-4.024, 10.115, 11.473], [-0.045, 10.135, 11.483], [-6.101, 10.756, 12.672], [2.124, 5.386, 12.692], [-2.071, 13.394, 12.734], [-1.956, 2.598, 12.736], [-1.993, 5.217, 12.906], [-2.054, 10.571, 12.953], [-0.552, 7.641, 14.253], [2.436, 7.695, 14.21], [-3.534, 7.641, 14.258], [-6.55, 7.697, 14.23], [-3.902, 12.869, 14.407], [-0.184, 2.183, 14.446], [-4.745, 4.904, 14.469], [0.763, 10.282, 14.55], [-5.124, 10.254, 14.589], [0.987, 4.896, 14.533], [-4.065, 14.735, 14.949], [-5.044, 6.719, 15.02], [0.977, 6.716, 15.026], [-5.437, 12.04, 15.035], [-2.302, 12.122, 15.069], [2.322, 9.367, 15.092], [-3.605, 9.404, 15.077], [-2.022, 6.75, 15.107], [-0.695, 9.377, 15.105], [-6.657, 9.397, 15.087], [-0.452, 3.974, 15.122], [-3.29, 4.038, 15.175], [-0.148, 0.415, 15.732], [-0.531, 5.785, 15.733], [0.817, 8.447, 15.764], [-3.796, 11.173, 15.748], [2.499, 5.798, 15.736], [-5.12, 8.466, 15.738], [-2.529, 13.866, 15.748], [-3.5, 5.824, 15.774], [-0.829, 11.145, 15.786], [-2.158, 8.469, 15.788], [1.133, 3.112, 15.8], [-1.858, 3.062, 15.846], [-4.066, 14.717, 16.931], [0.951, 6.678, 16.974], [-5.063, 6.692, 16.97], [-3.706, 9.38, 16.997], [-5.394, 12.043, 17.003], [-2.052, 6.69, 17.017], [-0.716, 9.368, 17.02], [-2.382, 12.068, 17.014], [-6.727, 9.365, 17.017], [2.288, 9.359, 17.044], [-0.385, 4.001, 17.03], [-3.383, 4.015, 17.058], [2.48, 5.785, 17.687], [-0.196, 0.422, 17.698], [-2.548, 13.828, 17.698], [-3.864, 11.15, 17.703], [-0.535, 5.77, 17.717], [0.803, 8.44, 17.72], [-5.205, 8.452, 17.695], [-3.546, 5.782, 17.73], [-0.876, 11.134, 17.723], [-2.204, 8.45, 17.732], [1.158, 3.102, 17.729], [-1.867, 3.088, 17.761], [-0.688, 7.529, 18.419], [-2.028, 4.864, 18.431], [0.641, 10.204, 18.421], [-2.359, 10.216, 18.411], [-3.698, 7.54, 18.402], [-1.035, 12.901, 18.406], [-4.032, 12.906, 18.386], [-5.352, 10.213, 18.403], [-6.702, 7.55, 18.392], [2.324, 7.536, 18.404], [0.993, 4.868, 18.4], [-0.341, 2.179, 18.42], [-2.246, 8.421, 19.653], [-3.586, 5.746, 19.651], [-0.909, 11.1, 19.654], [-3.922, 11.104, 19.64], [-5.258, 8.427, 19.634], [-2.582, 13.778, 19.63], [2.431, 5.758, 19.634], [1.093, 3.072, 19.657], [-0.247, 0.4, 19.646], [0.758, 8.424, 19.656], [-0.578, 5.751, 19.651], [-1.914, 3.07, 19.677], [-2.402, 10.187, 20.336], [-3.742, 7.509, 20.337], [-1.063, 12.859, 20.344], [-4.078, 12.869, 20.328], [-5.416, 10.186, 20.337], [-6.756, 7.513, 20.329], [2.275, 7.516, 20.351], [0.941, 4.842, 20.339], [-0.397, 2.154, 20.369], [0.606, 10.185, 20.36], [-0.728, 7.512, 20.358], [-2.07, 4.835, 20.358], [-0.884, 9.274, 21.054], [-2.224, 6.596, 21.036], [-3.562, 3.916, 21.061], [-2.559, 11.95, 21.023], [-3.894, 9.271, 21.019], [-5.238, 6.599, 21.019], [-4.232, 14.627, 21.034], [-5.569, 11.954, 21.028], [-6.906, 9.268, 21.046], [2.12, 9.271, 21.06], [0.787, 6.595, 21.049], [-0.551, 3.923, 21.048], [-2.429, 10.152, 22.265], [-3.783, 7.491, 22.263], [-1.096, 12.819, 22.271], [-4.123, 12.85, 22.27], [-5.474, 10.16, 22.274], [-6.795, 7.488, 22.263], [2.226, 7.488, 22.295], [0.886, 4.809, 22.28], [-0.456, 2.114, 22.302], [0.576, 10.152, 22.299], [-0.78, 7.48, 22.288], [-2.111, 4.792, 22.28]]}}], "notes_on_the_results": {"notes": ["at hole barriers under 0.02 eV the Fermi level is inside r²SCAN's own valence band, whose holes may hold the barrier up", "in 3 of its 4 cells the two crystals have mixed, so the interface isn't abrupt: the barrier there is that of the mixed layer found, and not of the contact's own crystal and face, and the interface energy includes the heat of that reaction, as far as this thin cell and short search let it go", "the search could add or remove atoms at the chemical potentials given, as if from a reservoir, and the interface energy includes what that gained; had the two crystals been their only source, with pure elements left over, the same cells would give 1.77 J/m², or less if those elements reacted in turn", "the learned potential has this contact's own cell up to 6% from r²SCAN's, so its choice of cells, and the strain energy that the interface energy rests on, are less sure"]}, "run_times": ["structure search with the learned potential PET-MAD, 8 runs (125 to 282 atoms): 855 to 2,745 s each on 16 vCPUs (AMD EPYC).", "r²SCAN relaxation in our DFT code, 3 runs (222 to 266 atoms): 276 to 406 s each on 16 vCPUs (AMD EPYC).", "r²SCAN single point in our DFT code (222 atoms): 278 s on 60 vCPUs (AMD EPYC).", "r²SCAN single point in our DFT code, 3 runs (230 to 282 atoms): 163 to 340 s each on 60 vCPUs (AMD EPYC, Intel Xeon).", "r²SCAN relaxation in our DFT code (282 atoms): 192 s on 60 vCPUs (Intel Xeon)."]}